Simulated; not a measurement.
{"material": "Zn in Rh at 450 K", "family": "solutes at the grain boundaries of liners, plugs and other chip metals", "design": {"metal": "Rh", "solute": "Zn", "kelvin": 450}, "subject": "A solute's segregation to high-angle grain boundaries of a metal", "method": "The DFT code: r²SCAN with PAW at 420 eV and Gaussian smearing of 0.2 eV, extrapolated to none, with spin where the host is Co, and a starting spin on solutes that may keep one. One solute lies in a crystal of 96 to 128 atoms, or at one of three high-angle boundaries in a periodic bicrystal of 80 to 112. The learned potential PET-OMat (or PET-MAD, for Ti, and for O and F in Co, Mo and W) picks up to four sites at each, and DFT relaxes them. The boundaries' widths, the harmonic vibrations and the thermal expansion come from such a potential. White and Coghlan's isotherm combines the sites. Each energy is corrected, from DFT's stress, for the strain that the cell would release if the grain could swell or the boundary widen. The boundary's stiffness is the potential's.", "check_against_measurements": {"summary": "No usable free energy of one solute was found measured in any of these metals, so the checks are on others. On fourteen pairs in Cu, Ni, Al, Pt and Nb, the change between two solutes was 0.28 eV off, against 0.46 for predicting no change, and on ten in Fe it was 0.55 against 0.35, mostly since P and S were 1.1 and 0.7 eV too strong, with nearly every large change in the right direction. The measured values were about 0.6 of ours, so the error grows with the strength. Four pairs in hcp metals were checked, which is too few for a verdict. Ca and Y in Mg (−0.37 and −0.25 eV) were near the −0.32 and −0.27 that we derived from single boundaries' profiles (Mouhib 2024, whose own value from the peak is about −0.16, and Robson 2016). Co and Cr in Zr were too strong by 1.2 and 0.5 eV, against tracer diffusion's −0.07 and 0 (Corvalán Moya 2007), and the cause is unchecked. In an as-grown Ru film, which needn't be at equilibrium, one impurity that segregates in our calculation wasn't enriched at the boundaries (Wang and co-workers). Nothing checks the deepest site or the added volume, and the clean boundaries' energies, which the reports print, failed a check against hot metals, by threefold in W and Mo.", "properties": {"free energy of segregation to the boundaries": {"bar": "unchecked", "least_change_taken_as_resolved": "0.7 eV"}}, "failed": {"a clean boundary's energy": "an error in a change of 0.60 in the logarithm, against a bar of 0.30 and 0.50 for predicting no change"}}, "limits": "Three ordered boundaries stand for a polycrystal's. The sites fill independently, so solutes neither attract nor repel one another, beyond their own images 5 to 10 Å away. Whether the solute would dissolve or precipitate isn't tested. A site is set aside if the boundary rebuilds around it and stays so without the solute. In the small cell one grain can slide about 1 Å towards a solute. Such sites are kept, and their number is rough. A solute with no preference comes out near −0.05 eV, since the sites that are counted can make several monolayers. The boundaries in Ti, hcp Co and Au include twins or other boundaries of low energy, since some that are more general rebuild in the potential. r²SCAN in the DFT code gives hcp Co a fault of −75 mJ/m², against a measured 27 (Korner 1983), and magnetises Pd, which is held nonmagnetic here. The causes are unchecked. A solute with spin starts from one state in each cell, and no lower one is sought. In test cells of non-magnetic metals, of which only Cu's had a grain boundary, other starts lowered none by more than 0.13 eV, except Co in Au (0.7 eV). At the twist boundaries of Ti and hcp Co, the k-mesh lacks some of the cell's symmetry along its long axis, which the DFT code may warn of. The effect wasn't measured.", "values": [{"property": "volume that one dissolved atom adds", "value": -0.241, "unit": "Å³"}, {"property": "free energy of segregation to the boundaries", "value": -0.208, "unit": "eV"}, {"property": "segregation energy at the deepest site that was calculated", "value": -0.32, "unit": "eV"}], "free_energy_of_segregation_eV_by_kelvin": {"400": -0.211, "500": -0.207, "600": -0.204, "700": -0.203, "800": -0.204, "900": -0.206}, "report": "Rh is fcc here, with a = 3.800 Å and a bulk modulus of 282 GPa.\nIn the grain, Zn (in place of one Rh, 12 neighbours at 2.69 Å and the next at 3.79) changes the volume by -0.24 Å³, or -2% of one Rh atom's. The learned potential PET-OMat relaxed that cell, and r²SCAN relaxed it further.\nThe energy to move one Zn from the grain to each site, without vibrations, so that a negative one attracts it. The learned potential PET-OMat picked and first relaxed these sites, and r²SCAN in the DFT code relaxed them further wherever its forces asked for that. A site's number names a place in that clean boundary, and is the same for every solute in this metal. Its count can take in other sites that are nearly alike.\n  Σ5(210) tilt, clean 1.48 J/m² at 0 K:\n    -0.32 eV, counted as 6.2 sites/nm² (in place of one Rh, 0.1 Å from site 1, with like sites only 2.37 Å apart, 10 neighbours at 2.38–2.88 Å and the next at 3.62)\n    -0.24 eV, counted as 6.2 sites/nm² (in place of one Rh, 0.1 Å from site 1, with like sites only 2.37 Å apart, 10 neighbours at 2.38–2.88 Å and the next at 3.58)\n    -0.13 eV, counted as 6.2 sites/nm² (in place of one Rh, 0.0 Å from site 2, 12 neighbours at 2.77–2.85 Å and the next at 3.80)\n    +0.21 eV, counted as 6.2 sites/nm² (interstitial, 11 neighbours at 2.34–3.17 Å and the next at 3.71)\n  Σ9(221) tilt, clean 1.19 J/m² at 0 K:\n    -0.08 eV, counted as 9.2 sites/nm² (in place of one Rh, 0.0 Å from site 3, with like sites only 2.69 Å apart, 11 neighbours at 2.64–2.80 Å and the next at 3.26)\n    -0.06 eV, counted as 9.2 sites/nm² (in place of one Rh, 0.0 Å from site 2, with like sites only 2.69 Å apart, 10 neighbours at 2.50–2.75 Å and the next at 3.31)\n    -0.02 eV, counted as 9.2 sites/nm² (in place of one Rh, 0.1 Å from site 4, with like sites only 2.69 Å apart, 11 neighbours at 2.62–2.73 Å and the next at 3.69)\n  Σ5(100) twist, clean 1.22 J/m² at 0 K:\n    -0.22 eV, counted as 22.2 sites/nm² (in place of one Rh, 0.0 Å from site 1, with like sites only 2.46 Å apart, 10 neighbours at 2.46–2.76 Å and the next at 3.43)\n    -0.21 eV, counted as 5.5 sites/nm² (in place of one Rh, 0.0 Å from site 2, 12 neighbours at 2.74–2.79 Å and the next at 3.78)\n    -0.07 eV, counted as 22.2 sites/nm² (in place of one Rh, 0.0 Å from site 3, with like sites only 2.67 Å apart, 12 neighbours at 2.64–2.80 Å and the next at 3.73)\nTo the three boundaries together, at 450 K and a quarter of a monolayer, the free energy of segregation is -0.21 eV. It would be -0.23 without the vibrations and thermal expansion, which are the learned potential's, on the structures that it relaxed.", "cells": [{"cell": "clean grain", "k_mesh": [6, 6, 6], "energy_eV": -692849.3279165209, "stress_GPa": [[-0.2297, 0.0, -0.0], [0.0, -0.2297, 0.0], [-0.0, 0.0, -0.2297]], "total_site_moment_bohr_magnetons": 0.0, "start_made_by": "the ideal lattice", "start_angstrom": {"symbols": ["Rh", "Rh", "Rh", "Rh", "Rh", "Rh", "Rh", "Rh", "Rh", "Rh", "Rh", "Rh", "Rh", "Rh", "Rh", "Rh", "Rh", "Rh", "Rh", "Rh", "Rh", "Rh", "Rh", "Rh", "Rh", "Rh", "Rh", "Rh", "Rh", "Rh", "Rh", "Rh", "Rh", "Rh", "Rh", "Rh", "Rh", "Rh", "Rh", "Rh", "Rh", "Rh", "Rh", "Rh", "Rh", "Rh", "Rh", "Rh", "Rh", "Rh", "Rh", "Rh", "Rh", "Rh", "Rh", "Rh", "Rh", "Rh", "Rh", "Rh", "Rh", "Rh", "Rh", "Rh", "Rh", "Rh", "Rh", "Rh", "Rh", "Rh", "Rh", "Rh", "Rh", "Rh", "Rh", "Rh", "Rh", "Rh", "Rh", "Rh", "Rh", "Rh", "Rh", "Rh", "Rh", "Rh", "Rh", "Rh", "Rh", "Rh", "Rh", "Rh", "Rh", "Rh", "Rh", "Rh", "Rh", "Rh", "Rh", "Rh", "Rh", "Rh", "Rh", "Rh", "Rh", "Rh", "Rh", "Rh"], "cell": [[11.3991, 0.0, 0.0], [0.0, 11.3991, 0.0], [0.0, 0.0, 11.3991]], "positions": [[0.0, 0.0, 0.0], [0.0, 1.89985, 1.89985], [1.89985, 0.0, 1.89985], [1.89985, 1.89985, 0.0], [0.0, 0.0, 3.7997], [0.0, 1.89985, 5.69955], [1.89985, 0.0, 5.69955], [1.89985, 1.89985, 3.7997], [0.0, 0.0, 7.5994], [0.0, 1.89985, 9.49925], [1.89985, 0.0, 9.49925], [1.89985, 1.89985, 7.5994], [0.0, 3.7997, 0.0], [0.0, 5.69955, 1.89985], [1.89985, 3.7997, 1.89985], [1.89985, 5.69955, 0.0], [0.0, 3.7997, 3.7997], [0.0, 5.69955, 5.69955], [1.89985, 3.7997, 5.69955], [1.89985, 5.69955, 3.7997], [0.0, 3.7997, 7.5994], [0.0, 5.69955, 9.49925], [1.89985, 3.7997, 9.49925], [1.89985, 5.69955, 7.5994], [0.0, 7.5994, 0.0], [0.0, 9.49925, 1.89985], [1.89985, 7.5994, 1.89985], [1.89985, 9.49925, 0.0], [0.0, 7.5994, 3.7997], [0.0, 9.49925, 5.69955], [1.89985, 7.5994, 5.69955], [1.89985, 9.49925, 3.7997], [0.0, 7.5994, 7.5994], [0.0, 9.49925, 9.49925], [1.89985, 7.5994, 9.49925], [1.89985, 9.49925, 7.5994], [3.7997, 0.0, 0.0], [3.7997, 1.89985, 1.89985], [5.69955, 0.0, 1.89985], [5.69955, 1.89985, 0.0], [3.7997, 0.0, 3.7997], [3.7997, 1.89985, 5.69955], [5.69955, 0.0, 5.69955], [5.69955, 1.89985, 3.7997], [3.7997, 0.0, 7.5994], [3.7997, 1.89985, 9.49925], [5.69955, 0.0, 9.49925], [5.69955, 1.89985, 7.5994], [3.7997, 3.7997, 0.0], [3.7997, 5.69955, 1.89985], [5.69955, 3.7997, 1.89985], [5.69955, 5.69955, 0.0], [3.7997, 3.7997, 3.7997], [3.7997, 5.69955, 5.69955], [5.69955, 3.7997, 5.69955], [5.69955, 5.69955, 3.7997], [3.7997, 3.7997, 7.5994], [3.7997, 5.69955, 9.49925], [5.69955, 3.7997, 9.49925], [5.69955, 5.69955, 7.5994], [3.7997, 7.5994, 0.0], [3.7997, 9.49925, 1.89985], [5.69955, 7.5994, 1.89985], [5.69955, 9.49925, 0.0], [3.7997, 7.5994, 3.7997], [3.7997, 9.49925, 5.69955], [5.69955, 7.5994, 5.69955], [5.69955, 9.49925, 3.7997], [3.7997, 7.5994, 7.5994], [3.7997, 9.49925, 9.49925], [5.69955, 7.5994, 9.49925], [5.69955, 9.49925, 7.5994], [7.5994, 0.0, 0.0], [7.5994, 1.89985, 1.89985], [9.49925, 0.0, 1.89985], [9.49925, 1.89985, 0.0], [7.5994, 0.0, 3.7997], [7.5994, 1.89985, 5.69955], [9.49925, 0.0, 5.69955], [9.49925, 1.89985, 3.7997], [7.5994, 0.0, 7.5994], [7.5994, 1.89985, 9.49925], [9.49925, 0.0, 9.49925], [9.49925, 1.89985, 7.5994], [7.5994, 3.7997, 0.0], [7.5994, 5.69955, 1.89985], [9.49925, 3.7997, 1.89985], [9.49925, 5.69955, 0.0], [7.5994, 3.7997, 3.7997], [7.5994, 5.69955, 5.69955], [9.49925, 3.7997, 5.69955], [9.49925, 5.69955, 3.7997], [7.5994, 3.7997, 7.5994], [7.5994, 5.69955, 9.49925], [9.49925, 3.7997, 9.49925], [9.49925, 5.69955, 7.5994], [7.5994, 7.5994, 0.0], [7.5994, 9.49925, 1.89985], [9.49925, 7.5994, 1.89985], [9.49925, 9.49925, 0.0], [7.5994, 7.5994, 3.7997], [7.5994, 9.49925, 5.69955], [9.49925, 7.5994, 5.69955], [9.49925, 9.49925, 3.7997], [7.5994, 7.5994, 7.5994], [7.5994, 9.49925, 9.49925], [9.49925, 7.5994, 9.49925], [9.49925, 9.49925, 7.5994]]}, "relaxed_by_dft_angstrom": {"symbols": ["Rh", "Rh", "Rh", "Rh", "Rh", "Rh", "Rh", "Rh", "Rh", "Rh", "Rh", "Rh", "Rh", "Rh", "Rh", "Rh", "Rh", "Rh", "Rh", "Rh", "Rh", "Rh", "Rh", "Rh", "Rh", "Rh", "Rh", "Rh", "Rh", "Rh", "Rh", "Rh", "Rh", "Rh", "Rh", "Rh", "Rh", "Rh", "Rh", "Rh", "Rh", "Rh", "Rh", "Rh", "Rh", "Rh", "Rh", "Rh", "Rh", "Rh", "Rh", "Rh", "Rh", "Rh", "Rh", "Rh", "Rh", "Rh", "Rh", "Rh", "Rh", "Rh", "Rh", "Rh", "Rh", "Rh", "Rh", "Rh", "Rh", "Rh", "Rh", "Rh", "Rh", "Rh", "Rh", "Rh", "Rh", "Rh", "Rh", "Rh", "Rh", "Rh", "Rh", "Rh", "Rh", "Rh", "Rh", "Rh", "Rh", "Rh", "Rh", "Rh", "Rh", "Rh", "Rh", "Rh", "Rh", "Rh", "Rh", "Rh", "Rh", "Rh", "Rh", "Rh", "Rh", "Rh", "Rh", "Rh"], "cell": [[11.3991, 0.0, 0.0], [0.0, 11.3991, 0.0], [0.0, 0.0, 11.3991]], "positions": [[-0.0, -0.0, -0.0], [-0.0, 1.89985, 1.89985], [1.89985, -0.0, 1.89985], [1.89985, 1.89985, -0.0], [-0.0, -0.0, 3.7997], [-0.0, 1.89985, 5.69955], [1.89985, -0.0, 5.69955], [1.89985, 1.89985, 3.7997], [-0.0, -0.0, 7.5994], [-0.0, 1.89985, 9.49925], [1.89985, -0.0, 9.49925], [1.89985, 1.89985, 7.5994], [-0.0, 3.7997, -0.0], [-0.0, 5.69955, 1.89985], [1.89985, 3.7997, 1.89985], [1.89985, 5.69955, -0.0], [-0.0, 3.7997, 3.7997], [-0.0, 5.69955, 5.69955], [1.89985, 3.7997, 5.69955], [1.89985, 5.69955, 3.7997], [-0.0, 3.7997, 7.5994], [-0.0, 5.69955, 9.49925], [1.89985, 3.7997, 9.49925], [1.89985, 5.69955, 7.5994], [-0.0, 7.5994, -0.0], [-0.0, 9.49925, 1.89985], [1.89985, 7.5994, 1.89985], [1.89985, 9.49925, -0.0], [-0.0, 7.5994, 3.7997], [-0.0, 9.49925, 5.69955], [1.89985, 7.5994, 5.69955], [1.89985, 9.49925, 3.7997], [-0.0, 7.5994, 7.5994], [-0.0, 9.49925, 9.49925], [1.89985, 7.5994, 9.49925], [1.89985, 9.49925, 7.5994], [3.7997, -0.0, -0.0], [3.7997, 1.89985, 1.89985], [5.69955, -0.0, 1.89985], [5.69955, 1.89985, -0.0], [3.7997, -0.0, 3.7997], [3.7997, 1.89985, 5.69955], [5.69955, -0.0, 5.69955], [5.69955, 1.89985, 3.7997], [3.7997, -0.0, 7.5994], [3.7997, 1.89985, 9.49925], [5.69955, -0.0, 9.49925], [5.69955, 1.89985, 7.5994], [3.7997, 3.7997, -0.0], [3.7997, 5.69955, 1.89985], [5.69955, 3.7997, 1.89985], [5.69955, 5.69955, -0.0], [3.7997, 3.7997, 3.7997], [3.7997, 5.69955, 5.69955], [5.69955, 3.7997, 5.69955], [5.69955, 5.69955, 3.7997], [3.7997, 3.7997, 7.5994], [3.7997, 5.69955, 9.49925], [5.69955, 3.7997, 9.49925], [5.69955, 5.69955, 7.5994], [3.7997, 7.5994, -0.0], [3.7997, 9.49925, 1.89985], [5.69955, 7.5994, 1.89985], [5.69955, 9.49925, -0.0], [3.7997, 7.5994, 3.7997], [3.7997, 9.49925, 5.69955], [5.69955, 7.5994, 5.69955], [5.69955, 9.49925, 3.7997], [3.7997, 7.5994, 7.5994], [3.7997, 9.49925, 9.49925], [5.69955, 7.5994, 9.49925], [5.69955, 9.49925, 7.5994], [7.5994, -0.0, -0.0], [7.5994, 1.89985, 1.89985], [9.49925, -0.0, 1.89985], [9.49925, 1.89985, -0.0], [7.5994, -0.0, 3.7997], [7.5994, 1.89985, 5.69955], [9.49925, -0.0, 5.69955], [9.49925, 1.89985, 3.7997], [7.5994, -0.0, 7.5994], [7.5994, 1.89985, 9.49925], [9.49925, -0.0, 9.49925], [9.49925, 1.89985, 7.5994], [7.5994, 3.7997, -0.0], [7.5994, 5.69955, 1.89985], [9.49925, 3.7997, 1.89985], [9.49925, 5.69955, -0.0], [7.5994, 3.7997, 3.7997], [7.5994, 5.69955, 5.69955], [9.49925, 3.7997, 5.69955], [9.49925, 5.69955, 3.7997], [7.5994, 3.7997, 7.5994], [7.5994, 5.69955, 9.49925], [9.49925, 3.7997, 9.49925], [9.49925, 5.69955, 7.5994], [7.5994, 7.5994, -0.0], [7.5994, 9.49925, 1.89985], [9.49925, 7.5994, 1.89985], [9.49925, 9.49925, -0.0], [7.5994, 7.5994, 3.7997], [7.5994, 9.49925, 5.69955], [9.49925, 7.5994, 5.69955], [9.49925, 9.49925, 3.7997], [7.5994, 7.5994, 7.5994], [7.5994, 9.49925, 9.49925], [9.49925, 7.5994, 9.49925], [9.49925, 9.49925, 7.5994]]}}, {"cell": "grain with one Zn", "site": "in place of one Rh, 12 neighbours at 2.69 Å and the next at 3.79", "energy_from_the_grain_eV": 0.0, "k_mesh": [6, 6, 6], "energy_eV": -689760.3289591091, "stress_GPa": [[-0.1838, -0.0, 0.0], [-0.0, -0.1838, 0.0], [0.0, 0.0, -0.1838]], "total_site_moment_bohr_magnetons": 0.0, "start_made_by": "relaxation in the learned potential PET-OMat", "start_angstrom": {"symbols": ["Zn", "Rh", "Rh", "Rh", "Rh", "Rh", "Rh", "Rh", "Rh", "Rh", "Rh", "Rh", "Rh", "Rh", "Rh", "Rh", "Rh", "Rh", "Rh", "Rh", "Rh", "Rh", "Rh", "Rh", "Rh", "Rh", "Rh", "Rh", "Rh", "Rh", "Rh", "Rh", "Rh", "Rh", "Rh", "Rh", "Rh", "Rh", "Rh", "Rh", "Rh", "Rh", "Rh", "Rh", "Rh", "Rh", "Rh", "Rh", "Rh", "Rh", "Rh", "Rh", "Rh", "Rh", "Rh", "Rh", "Rh", "Rh", "Rh", "Rh", "Rh", "Rh", "Rh", "Rh", "Rh", "Rh", "Rh", "Rh", "Rh", "Rh", "Rh", "Rh", "Rh", "Rh", "Rh", "Rh", "Rh", "Rh", "Rh", "Rh", "Rh", "Rh", "Rh", "Rh", "Rh", "Rh", "Rh", "Rh", "Rh", "Rh", "Rh", "Rh", "Rh", "Rh", "Rh", "Rh", "Rh", "Rh", "Rh", "Rh", "Rh", "Rh", "Rh", "Rh", "Rh", "Rh", "Rh", "Rh"], "cell": [[11.3991, 0.0, 0.0], [0.0, 11.3991, 0.0], [0.0, 0.0, 11.3991]], "positions": [[0.001142, 0.002503, 0.005775], [0.001142, 1.905978, 1.90925], [1.904617, 0.002503, 1.90925], [1.904617, 1.905978, 0.005775], [0.001142, 0.002503, 3.795273], [0.001142, 1.902114, 5.705325], [1.900752, 0.002503, 5.705325], [1.901624, 1.902985, 3.805128], [0.001142, 0.002503, 7.615377], [0.001142, 1.905978, 9.5014], [1.904617, 0.002503, 9.5014], [1.901624, 1.902985, 7.605522], [0.001142, 3.792001, 0.005775], [0.001142, 5.702053, 1.905386], [1.901624, 3.801857, 1.906257], [1.900752, 5.702053, 0.005775], [0.001142, 3.804907, 3.808179], [0.001142, 5.702053, 5.705325], [1.903254, 3.803301, 5.705325], [1.903254, 5.702053, 3.806573], [0.001142, 3.804907, 7.602471], [0.001142, 5.702053, 9.505265], [1.901624, 3.801857, 9.504393], [1.903254, 5.702053, 7.604077], [0.001142, 7.612105, 0.005775], [0.001142, 9.498128, 1.90925], [1.901624, 7.60225, 1.906257], [1.904617, 9.498128, 0.005775], [0.001142, 7.599199, 3.808179], [0.001142, 9.501993, 5.705325], [1.903254, 7.600805, 5.705325], [1.901624, 9.501121, 3.805128], [0.001142, 7.599199, 7.602471], [0.001142, 9.498128, 9.5014], [1.901624, 7.60225, 9.504393], [1.901624, 9.501121, 7.605522], [3.79064, 0.002503, 0.005775], [3.800495, 1.902985, 1.906257], [5.700692, 0.002503, 1.905386], [5.700692, 1.902114, 0.005775], [3.803546, 0.002503, 3.808179], [3.80194, 1.904616, 5.705325], [5.700692, 0.002503, 5.705325], [5.700692, 1.904616, 3.806573], [3.803546, 0.002503, 7.602471], [3.800495, 1.902985, 9.504393], [5.700692, 0.002503, 9.505265], [5.700692, 1.904616, 7.604077], [3.803546, 3.804907, 0.005775], [3.80194, 5.702053, 1.907888], [5.700692, 3.803301, 1.907888], [5.700692, 5.702053, 0.005775], [3.800223, 3.801585, 3.804857], [3.802341, 5.702053, 5.705325], [5.700692, 3.803703, 5.705325], [5.700692, 5.702053, 3.806975], [3.800223, 3.801585, 7.605793], [3.80194, 5.702053, 9.502762], [5.700692, 3.803301, 9.502762], [5.700692, 5.702053, 7.603676], [3.803546, 7.599199, 0.005775], [3.800495, 9.501121, 1.906257], [5.700692, 7.600805, 1.907888], [5.700692, 9.501993, 0.005775], [3.800223, 7.602521, 3.804857], [3.80194, 9.49949, 5.705325], [5.700692, 7.600404, 5.705325], [5.700692, 9.49949, 3.806573], [3.800223, 7.602521, 7.605793], [3.800495, 9.501121, 9.504393], [5.700692, 7.600805, 9.502762], [5.700692, 9.49949, 7.604077], [7.610743, 0.002503, 0.005775], [7.600888, 1.902985, 1.906257], [9.496767, 0.002503, 1.90925], [9.496767, 1.905978, 0.005775], [7.597838, 0.002503, 3.808179], [7.599444, 1.904616, 5.705325], [9.500631, 0.002503, 5.705325], [9.499759, 1.902985, 3.805128], [7.597838, 0.002503, 7.602471], [7.600888, 1.902985, 9.504393], [9.496767, 0.002503, 9.5014], [9.499759, 1.902985, 7.605522], [7.597838, 3.804907, 0.005775], [7.599444, 5.702053, 1.907888], [9.499759, 3.801857, 1.906257], [9.500631, 5.702053, 0.005775], [7.60116, 3.801585, 3.804857], [7.599042, 5.702053, 5.705325], [9.498129, 3.803301, 5.705325], [9.498129, 5.702053, 3.806573], [7.60116, 3.801585, 7.605793], [7.599444, 5.702053, 9.502762], [9.499759, 3.801857, 9.504393], [9.498129, 5.702053, 7.604077], [7.597838, 7.599199, 0.005775], [7.600888, 9.501121, 1.906257], [9.499759, 7.60225, 1.906257], [9.496767, 9.498128, 0.005775], [7.60116, 7.602521, 3.804857], [7.599444, 9.49949, 5.705325], [9.498129, 7.600805, 5.705325], [9.499759, 9.501121, 3.805128], [7.60116, 7.602521, 7.605793], [7.600888, 9.501121, 9.504393], [9.499759, 7.60225, 9.504393], [9.499759, 9.501121, 7.605522]]}, "relaxed_by_dft_angstrom": {"symbols": ["Zn", "Rh", "Rh", "Rh", "Rh", "Rh", "Rh", "Rh", "Rh", "Rh", "Rh", "Rh", "Rh", "Rh", "Rh", "Rh", "Rh", "Rh", "Rh", "Rh", "Rh", "Rh", "Rh", "Rh", "Rh", "Rh", "Rh", "Rh", "Rh", "Rh", "Rh", "Rh", "Rh", "Rh", "Rh", "Rh", "Rh", "Rh", "Rh", "Rh", "Rh", "Rh", "Rh", "Rh", "Rh", "Rh", "Rh", "Rh", "Rh", "Rh", "Rh", "Rh", "Rh", "Rh", "Rh", "Rh", "Rh", "Rh", "Rh", "Rh", "Rh", "Rh", "Rh", "Rh", "Rh", "Rh", "Rh", "Rh", "Rh", "Rh", "Rh", "Rh", "Rh", "Rh", "Rh", "Rh", "Rh", "Rh", "Rh", "Rh", "Rh", "Rh", "Rh", "Rh", "Rh", "Rh", "Rh", "Rh", "Rh", "Rh", "Rh", "Rh", "Rh", "Rh", "Rh", "Rh", "Rh", "Rh", "Rh", "Rh", "Rh", "Rh", "Rh", "Rh", "Rh", "Rh", "Rh", "Rh"], "cell": [[11.3991, 0.0, 0.0], [0.0, 11.3991, 0.0], [0.0, 0.0, 11.3991]], "positions": [[0.001142, 0.002503, 0.005775], [0.001142, 1.902774, 1.906046], [1.901413, 0.002503, 1.906046], [1.901413, 1.902774, 0.005775], [0.001142, 0.002503, 3.795358], [0.001142, 1.901788, 5.705325], [1.900427, 0.002503, 5.705325], [1.90139, 1.902751, 3.804193], [0.001142, 0.002503, 7.615292], [0.001142, 1.902774, 9.504604], [1.901413, 0.002503, 9.504604], [1.90139, 1.902751, 7.606457], [0.001142, 3.792086, 0.005775], [0.001142, 5.702053, 1.90506], [1.90139, 3.800921, 1.906023], [1.900427, 5.702053, 0.005775], [0.001142, 3.806548, 3.80982], [0.001142, 5.702053, 5.705325], [1.903301, 3.802948, 5.705325], [1.903301, 5.702053, 3.80622], [0.001142, 3.806548, 7.60083], [0.001142, 5.702053, 9.50559], [1.90139, 3.800921, 9.504627], [1.903301, 5.702053, 7.60443], [0.001142, 7.61202, 0.005775], [0.001142, 9.501332, 1.906046], [1.90139, 7.603185, 1.906023], [1.901413, 9.501332, 0.005775], [0.001142, 7.597558, 3.80982], [0.001142, 9.502318, 5.705325], [1.903301, 7.601158, 5.705325], [1.90139, 9.501355, 3.804193], [0.001142, 7.597558, 7.60083], [0.001142, 9.501332, 9.504604], [1.90139, 7.603185, 9.504627], [1.90139, 9.501355, 7.606457], [3.790725, 0.002503, 0.005775], [3.79956, 1.902751, 1.906023], [5.700692, 0.002503, 1.90506], [5.700692, 1.901788, 0.005775], [3.805186, 0.002503, 3.80982], [3.801587, 1.904662, 5.705325], [5.700692, 0.002503, 5.705325], [5.700692, 1.904662, 3.80622], [3.805186, 0.002503, 7.60083], [3.79956, 1.902751, 9.504627], [5.700692, 0.002503, 9.50559], [5.700692, 1.904662, 7.60443], [3.805186, 3.806548, 0.005775], [3.801587, 5.702053, 1.907934], [5.700692, 3.802948, 1.907934], [5.700692, 5.702053, 0.005775], [3.799364, 3.800726, 3.803997], [3.802115, 5.702053, 5.705325], [5.700692, 3.803477, 5.705325], [5.700692, 5.702053, 3.806749], [3.799364, 3.800726, 7.606653], [3.801587, 5.702053, 9.502716], [5.700692, 3.802948, 9.502716], [5.700692, 5.702053, 7.603901], [3.805186, 7.597558, 0.005775], [3.79956, 9.501355, 1.906023], [5.700692, 7.601158, 1.907934], [5.700692, 9.502318, 0.005775], [3.799364, 7.603381, 3.803997], [3.801587, 9.499444, 5.705325], [5.700692, 7.600629, 5.705325], [5.700692, 9.499444, 3.80622], [3.799364, 7.603381, 7.606653], [3.79956, 9.501355, 9.504627], [5.700692, 7.601158, 9.502716], [5.700692, 9.499444, 7.60443], [7.610659, 0.002503, 0.005775], [7.601824, 1.902751, 1.906023], [9.499971, 0.002503, 1.906046], [9.499971, 1.902774, 0.005775], [7.596197, 0.002503, 3.80982], [7.599796, 1.904662, 5.705325], [9.500957, 0.002503, 5.705325], [9.499994, 1.902751, 3.804193], [7.596197, 0.002503, 7.60083], [7.601824, 1.902751, 9.504627], [9.499971, 0.002503, 9.504604], [9.499994, 1.902751, 7.606457], [7.596197, 3.806548, 0.005775], [7.599796, 5.702053, 1.907934], [9.499994, 3.800921, 1.906023], [9.500957, 5.702053, 0.005775], [7.602019, 3.800726, 3.803997], [7.599268, 5.702053, 5.705325], [9.498083, 3.802948, 5.705325], [9.498083, 5.702053, 3.80622], [7.602019, 3.800726, 7.606653], [7.599796, 5.702053, 9.502716], [9.499994, 3.800921, 9.504627], [9.498083, 5.702053, 7.60443], [7.596197, 7.597558, 0.005775], [7.601824, 9.501355, 1.906023], [9.499994, 7.603185, 1.906023], [9.499971, 9.501332, 0.005775], [7.602019, 7.603381, 3.803997], [7.599796, 9.499444, 5.705325], [9.498083, 7.601158, 5.705325], [9.499994, 9.501355, 3.804193], [7.602019, 7.603381, 7.606653], [7.601824, 9.501355, 9.504627], [9.499994, 7.603185, 9.504627], [9.499994, 9.501355, 7.606457]]}}, {"cell": "clean Σ5(210) tilt boundary", "k_mesh": [4, 4, 2], "energy_eV": -564531.9694971903, "stress_GPa": [[2.7026, -0.0021, 0.0071], [-0.0021, 3.1722, 0.1587], [0.0071, 0.1587, -0.5658]], "total_site_moment_bohr_magnetons": 0.0, "start_made_by": "relaxation in the learned potential PET-OMat", "start_angstrom": {"symbols": ["Rh", "Rh", "Rh", "Rh", "Rh", "Rh", "Rh", "Rh", "Rh", "Rh", "Rh", "Rh", "Rh", "Rh", "Rh", "Rh", "Rh", "Rh", "Rh", "Rh", "Rh", "Rh", "Rh", "Rh", "Rh", "Rh", "Rh", "Rh", "Rh", "Rh", "Rh", "Rh", "Rh", "Rh", "Rh", "Rh", "Rh", "Rh", "Rh", "Rh", "Rh", "Rh", "Rh", "Rh", "Rh", "Rh", "Rh", "Rh", "Rh", "Rh", "Rh", "Rh", "Rh", "Rh", "Rh", "Rh", "Rh", "Rh", "Rh", "Rh", "Rh", "Rh", "Rh", "Rh", "Rh", "Rh", "Rh", "Rh", "Rh", "Rh", "Rh", "Rh", "Rh", "Rh", "Rh", "Rh", "Rh", "Rh", "Rh", "Rh", "Rh", "Rh", "Rh", "Rh", "Rh", "Rh", "Rh", "Rh"], "cell": [[7.5994, 0.0, 0.0], [0.0, 8.496387, -0.0], [1.89985, 0.849639, 19.427952]], "positions": [[7.596911, 0.836506, 15.005157], [1.896369, 2.531126, 16.192965], [7.596736, 4.255372, 16.850908], [7.596202, 1.684321, 17.705224], [1.896916, 3.423591, 18.623136], [9.496201, 0.852896, 19.439225], [1.896686, 1.680757, 0.827361], [3.796801, 3.420027, 1.745274], [3.796267, 0.848975, 2.59959], [1.897233, 2.573221, 3.257532], [1.896242, 8.516035, 4.44534], [1.897138, 2.530826, 13.818688], [3.796963, 4.25387, 13.189652], [7.596602, 1.695828, 12.287103], [1.897002, 3.428411, 11.379844], [1.896753, 0.853775, 10.612865], [7.596351, 2.552174, 9.725249], [1.896849, 4.250572, 8.837632], [1.896601, 1.675936, 8.070653], [3.7964, 3.408519, 7.163394], [7.59604, 0.850477, 6.260846], [1.896464, 2.573521, 5.631809], [1.897361, 5.0847, 15.005157], [3.796219, 6.77932, 16.192965], [1.897186, 8.503566, 16.850908], [1.896652, 5.932514, 17.705224], [3.796766, 7.671784, 18.623136], [3.796651, 5.10109, 19.439225], [3.796536, 5.928951, 0.827361], [5.696651, 7.668221, 1.745274], [5.696117, 5.097169, 2.59959], [3.797083, 6.821415, 3.257532], [3.796092, 4.267841, 4.44534], [3.796988, 6.77902, 13.818688], [5.696813, 8.502064, 13.189652], [1.897052, 5.944022, 12.287103], [3.796852, 7.676605, 11.379844], [3.796603, 5.101969, 10.612865], [1.896801, 6.800368, 9.725249], [3.796699, 8.498766, 8.837632], [3.796451, 5.92413, 8.070653], [5.69625, 7.656713, 7.163394], [1.89649, 5.098671, 6.260846], [3.796314, 6.821715, 5.631809], [3.797211, 0.836506, 15.005157], [5.696069, 2.531126, 16.192965], [3.797036, 4.255372, 16.850908], [3.796502, 1.684321, 17.705224], [5.696616, 3.423591, 18.623136], [5.696501, 0.852896, 19.439225], [5.696386, 1.680757, 0.827361], [7.596501, 3.420027, 1.745274], [7.595967, 0.848975, 2.59959], [5.696933, 2.573221, 3.257532], [5.695942, 8.516035, 4.44534], [5.696838, 2.530826, 13.818688], [7.596663, 4.25387, 13.189652], [3.796902, 1.695828, 12.287103], [5.696702, 3.428411, 11.379844], [5.696453, 0.853775, 10.612865], [3.796651, 2.552174, 9.725249], [5.696549, 4.250572, 8.837632], [5.696301, 1.675936, 8.070653], [7.5961, 3.408519, 7.163394], [3.79634, 0.850477, 6.260846], [5.696164, 2.573521, 5.631809], [5.697061, 5.0847, 15.005157], [7.595919, 6.77932, 16.192965], [5.696886, 8.503566, 16.850908], [5.696352, 5.932514, 17.705224], [7.596466, 7.671784, 18.623136], [7.596351, 5.10109, 19.439225], [7.596236, 5.928951, 0.827361], [1.896951, 7.668221, 1.745274], [1.896417, 5.097169, 2.59959], [7.596783, 6.821415, 3.257532], [7.595792, 4.267841, 4.44534], [7.596688, 6.77902, 13.818688], [1.897113, 8.502064, 13.189652], [5.696752, 5.944022, 12.287103], [7.596552, 7.676605, 11.379844], [7.596303, 5.101969, 10.612865], [5.696501, 6.800368, 9.725249], [7.596399, 8.498766, 8.837632], [7.596151, 5.92413, 8.070653], [1.89655, 7.656713, 7.163394], [5.69619, 5.098671, 6.260846], [7.596014, 6.821715, 5.631809]]}, "relaxed_by_dft_angstrom": {"symbols": ["Rh", "Rh", "Rh", "Rh", "Rh", "Rh", "Rh", "Rh", "Rh", "Rh", "Rh", "Rh", "Rh", "Rh", "Rh", "Rh", "Rh", "Rh", "Rh", "Rh", "Rh", "Rh", "Rh", "Rh", "Rh", "Rh", "Rh", "Rh", "Rh", "Rh", "Rh", "Rh", "Rh", "Rh", "Rh", "Rh", "Rh", "Rh", "Rh", "Rh", "Rh", "Rh", "Rh", "Rh", "Rh", "Rh", "Rh", "Rh", "Rh", "Rh", "Rh", "Rh", "Rh", "Rh", "Rh", "Rh", "Rh", "Rh", "Rh", "Rh", "Rh", "Rh", "Rh", "Rh", "Rh", "Rh", "Rh", "Rh", "Rh", "Rh", "Rh", "Rh", "Rh", "Rh", "Rh", "Rh", "Rh", "Rh", "Rh", "Rh", "Rh", "Rh", "Rh", "Rh", "Rh", "Rh", "Rh", "Rh"], "cell": [[7.5994, 0.0, 0.0], [0.0, 8.496387, 0.0], [1.89985, 0.849639, 19.427952]], "positions": [[7.595962, 0.841296, 15.005958], [1.896758, 2.525566, 16.189626], [7.596158, 4.248913, 16.848943], [7.596286, 1.689015, 17.716174], [1.896842, 3.413995, 18.619415], [9.496201, 0.852897, 19.439225], [1.896761, 1.690352, 0.831082], [3.796716, 3.415333, 1.734323], [3.796845, 0.855435, 2.601555], [1.896845, 2.578782, 3.260871], [1.89719, 8.511245, 4.444539], [1.896626, 2.529513, 13.820144], [3.796508, 4.249525, 13.188499], [7.596105, 1.703137, 12.272318], [1.896562, 3.425291, 11.381947], [1.896592, 0.853884, 10.609467], [7.596351, 2.552174, 9.725249], [1.89701, 4.250464, 8.84103], [1.89704, 1.679057, 8.068551], [3.796898, 3.40121, 7.178179], [7.596494, 0.854823, 6.261998], [1.896976, 2.574835, 5.630353], [1.896412, 5.08949, 15.005958], [3.796608, 6.773759, 16.189626], [1.896608, 8.497106, 16.848943], [1.896736, 5.937208, 17.716174], [3.796692, 7.662189, 18.619415], [3.796651, 5.10109, 19.439225], [3.796611, 5.938546, 0.831082], [5.696566, 7.663527, 1.734323], [5.696695, 5.103628, 2.601555], [3.796695, 6.826975, 3.260871], [3.79704, 4.263051, 4.444539], [3.796476, 6.777706, 13.820144], [5.696358, 8.497718, 13.188499], [1.896555, 5.951331, 12.272318], [3.796412, 7.673484, 11.381947], [3.796442, 5.102077, 10.609467], [1.896801, 6.800367, 9.725249], [3.79686, 8.498657, 8.84103], [3.79689, 5.92725, 8.068551], [5.696748, 7.649404, 7.178179], [1.896944, 5.103017, 6.261998], [3.796826, 6.823028, 5.630353], [3.796262, 0.841296, 15.005958], [5.696458, 2.525566, 16.189626], [3.796458, 4.248913, 16.848943], [3.796586, 1.689015, 17.716174], [5.696542, 3.413995, 18.619415], [5.696501, 0.852897, 19.439225], [5.696461, 1.690352, 0.831082], [7.596416, 3.415333, 1.734323], [7.596545, 0.855435, 2.601555], [5.696545, 2.578782, 3.260871], [5.69689, 8.511245, 4.444539], [5.696326, 2.529513, 13.820144], [7.596208, 4.249525, 13.188499], [3.796405, 1.703137, 12.272318], [5.696262, 3.425291, 11.381947], [5.696292, 0.853884, 10.609467], [3.796651, 2.552174, 9.725249], [5.69671, 4.250464, 8.84103], [5.69674, 1.679057, 8.068551], [7.596598, 3.40121, 7.178179], [3.796794, 0.854823, 6.261998], [5.696676, 2.574835, 5.630353], [5.696112, 5.08949, 15.005958], [7.596308, 6.773759, 16.189626], [5.696308, 8.497106, 16.848943], [5.696436, 5.937208, 17.716174], [7.596392, 7.662189, 18.619415], [7.596351, 5.10109, 19.439225], [7.596311, 5.938546, 0.831082], [1.896866, 7.663527, 1.734323], [1.896995, 5.103628, 2.601555], [7.596395, 6.826975, 3.260871], [7.59674, 4.263051, 4.444539], [7.596176, 6.777706, 13.820144], [1.896658, 8.497718, 13.188499], [5.696255, 5.951331, 12.272318], [7.596112, 7.673484, 11.381947], [7.596142, 5.102077, 10.609467], [5.696501, 6.800367, 9.725249], [7.59656, 8.498657, 8.84103], [7.59659, 5.92725, 8.068551], [1.897048, 7.649404, 7.178179], [5.696644, 5.103017, 6.261998], [7.596526, 6.823028, 5.630353]]}}, {"cell": "Σ5(210) tilt boundary with one Zn", "site": "in place of one Rh, 0.1 Å from site 1, with like sites only 2.37 Å apart, 10 neighbours at 2.38–2.88 Å and the next at 3.62", "energy_from_the_grain_eV": -0.32, "k_mesh": [4, 4, 2], "energy_eV": -561443.2870912761, "stress_GPa": [[2.6807, -0.0019, 0.0011], [-0.0019, 3.1464, 0.0457], [0.0011, 0.0457, -0.0149]], "total_site_moment_bohr_magnetons": 0.0, "start_made_by": "relaxation in the learned potential PET-OMat", "start_angstrom": {"symbols": ["Rh", "Rh", "Rh", "Rh", "Rh", "Rh", "Rh", "Rh", "Rh", "Rh", "Rh", "Rh", "Rh", "Rh", "Rh", "Rh", "Rh", "Rh", "Rh", "Rh", "Rh", "Rh", "Rh", "Rh", "Rh", "Rh", "Rh", "Rh", "Rh", "Rh", "Rh", "Rh", "Rh", "Rh", "Rh", "Rh", "Rh", "Rh", "Rh", "Rh", "Rh", "Rh", "Rh", "Rh", "Rh", "Rh", "Rh", "Rh", "Rh", "Rh", "Rh", "Rh", "Rh", "Rh", "Rh", "Rh", "Rh", "Rh", "Rh", "Rh", "Rh", "Rh", "Rh", "Rh", "Rh", "Rh", "Rh", "Rh", "Rh", "Rh", "Rh", "Rh", "Rh", "Rh", "Rh", "Zn", "Rh", "Rh", "Rh", "Rh", "Rh", "Rh", "Rh", "Rh", "Rh", "Rh", "Rh", "Rh"], "cell": [[7.5994, 0.0, 0.0], [0.0, 8.496387, 0.0], [1.89985, 0.849639, 19.427952]], "positions": [[7.598574, 0.842663, 15.01883], [1.897716, 2.507221, 16.201297], [7.595982, 4.235982, 16.854865], [7.591809, 1.671234, 17.733253], [1.897849, 3.396168, 18.632105], [9.496961, 0.831666, 19.472904], [1.901421, 1.67918, 0.843587], [3.797723, 3.373624, 1.727287], [3.79747, 0.833788, 2.621233], [1.89827, 2.552756, 3.271461], [1.895542, 8.520458, 4.47073], [1.8954, 2.547598, 13.82811], [3.793976, 4.265798, 13.195834], [7.595885, 1.720688, 12.277402], [1.89498, 3.444917, 11.386633], [1.895666, 0.873919, 10.613374], [7.595308, 2.5711, 9.729183], [1.897527, 4.271588, 8.842494], [1.89686, 1.699107, 8.072539], [3.796594, 3.419208, 7.184908], [7.595961, 0.867979, 6.256301], [1.894903, 2.597582, 5.637824], [1.896198, 5.092726, 15.030848], [3.797063, 6.760049, 16.195628], [1.897666, 8.487124, 16.866292], [1.897836, 5.919536, 17.718875], [3.793883, 7.646451, 18.632414], [3.797149, 5.087889, 19.444356], [3.797159, 5.920597, 0.837264], [5.689805, 7.652801, 1.755499], [5.663648, 5.068364, 2.594044], [3.797632, 6.806136, 3.264554], [3.796421, 4.263899, 4.476843], [3.796451, 6.797243, 13.824695], [5.695625, 8.514643, 13.19361], [1.895258, 5.968309, 12.277932], [3.795742, 7.692631, 11.384303], [3.795306, 5.121826, 10.615029], [1.897634, 6.820897, 9.728384], [3.796139, 8.516495, 8.843647], [3.795943, 5.946692, 8.070615], [5.695459, 7.670162, 7.172999], [1.890167, 5.120929, 6.25503], [3.795919, 6.835171, 5.632955], [3.792716, 0.842498, 15.019173], [5.697583, 2.506622, 16.19419], [3.798681, 4.236015, 16.854578], [3.803311, 1.671232, 17.733089], [5.69741, 3.4013, 18.613818], [5.697458, 0.842117, 19.429371], [5.693646, 1.679383, 0.843489], [7.597215, 3.420539, 1.755541], [7.597492, 0.855722, 2.592796], [5.696389, 2.552582, 3.271444], [5.697599, 8.519923, 4.469941], [5.695689, 2.550537, 13.825172], [7.597197, 4.266412, 13.19293], [3.795648, 1.720206, 12.278349], [5.696183, 3.445351, 11.384585], [5.695501, 0.874212, 10.613673], [3.795697, 2.572203, 9.731237], [5.694632, 4.27178, 8.841899], [5.69512, 1.698919, 8.07219], [7.596397, 3.425463, 7.183877], [3.796339, 0.869386, 6.265831], [5.697668, 2.597678, 5.637832], [5.695671, 5.093419, 15.013178], [7.597842, 6.759664, 16.195596], [5.697345, 8.481809, 16.844717], [5.697502, 5.928004, 17.724784], [7.600893, 7.646458, 18.631928], [7.597925, 5.087736, 19.444325], [7.597113, 5.921439, 0.831797], [1.904598, 7.652418, 1.756777], [1.931408, 5.068367, 2.593527], [7.595947, 6.749804, 3.238816], [7.59594, 4.268868, 4.45177], [7.594472, 6.797553, 13.824676], [1.895851, 8.513551, 13.193209], [5.696674, 5.967708, 12.276871], [7.594979, 7.692501, 11.383536], [7.595706, 5.124706, 10.601865], [5.693542, 6.820791, 9.728087], [7.595627, 8.517902, 8.840847], [7.595924, 5.953218, 8.071383], [1.897786, 7.670035, 7.173969], [5.702501, 5.121088, 6.254982], [7.596114, 6.855494, 5.617378]]}, "relaxed_by_dft_angstrom": {"symbols": ["Rh", "Rh", "Rh", "Rh", "Rh", "Rh", "Rh", "Rh", "Rh", "Rh", "Rh", "Rh", "Rh", "Rh", "Rh", "Rh", "Rh", "Rh", "Rh", "Rh", "Rh", "Rh", "Rh", "Rh", "Rh", "Rh", "Rh", "Rh", "Rh", "Rh", "Rh", "Rh", "Rh", "Rh", "Rh", "Rh", "Rh", "Rh", "Rh", "Rh", "Rh", "Rh", "Rh", "Rh", "Rh", "Rh", "Rh", "Rh", "Rh", "Rh", "Rh", "Rh", "Rh", "Rh", "Rh", "Rh", "Rh", "Rh", "Rh", "Rh", "Rh", "Rh", "Rh", "Rh", "Rh", "Rh", "Rh", "Rh", "Rh", "Rh", "Rh", "Rh", "Rh", "Rh", "Rh", "Zn", "Rh", "Rh", "Rh", "Rh", "Rh", "Rh", "Rh", "Rh", "Rh", "Rh", "Rh", "Rh"], "cell": [[7.5994, 0.0, 0.0], [0.0, 8.496387, 0.0], [1.89985, 0.849639, 19.427952]], "positions": [[7.602806, 0.84091, 15.019187], [1.897488, 2.500226, 16.205907], [7.593317, 4.230878, 16.85642], [7.590289, 1.665896, 17.734555], [1.897242, 3.397785, 18.632538], [9.496422, 0.827289, 19.47558], [1.899371, 1.67376, 0.844482], [3.796862, 3.374818, 1.734865], [3.797313, 0.82492, 2.624638], [1.899965, 2.550655, 3.273458], [1.896676, 8.520209, 4.470877], [1.895501, 2.553438, 13.830335], [3.795203, 4.268576, 13.191939], [7.596272, 1.721493, 12.280412], [1.896727, 3.448543, 11.383497], [1.896175, 0.876912, 10.611027], [7.595738, 2.574572, 9.730588], [1.896503, 4.274874, 8.838036], [1.898875, 1.700138, 8.070166], [3.796525, 3.420942, 7.181254], [7.596327, 0.873083, 6.257254], [1.893253, 2.603112, 5.639477], [1.895476, 5.086771, 15.028836], [3.79752, 6.754082, 16.196604], [1.897018, 8.48281, 16.865784], [1.897401, 5.913824, 17.711252], [3.792543, 7.641966, 18.635519], [3.795446, 5.083859, 19.449092], [3.796859, 5.919841, 0.840132], [5.696597, 7.649391, 1.762726], [5.666482, 5.067219, 2.598873], [3.796995, 6.798043, 3.266947], [3.796903, 4.2648, 4.477249], [3.796794, 6.801225, 13.826086], [5.695797, 8.518579, 13.19522], [1.895776, 5.970866, 12.278557], [3.796505, 7.695939, 11.38472], [3.795469, 5.125878, 10.612315], [1.897661, 6.823833, 9.724831], [3.796602, 8.518545, 8.8385], [3.796569, 5.948757, 8.071113], [5.700726, 7.673901, 7.163864], [1.89226, 5.123375, 6.251983], [3.7965, 6.836979, 5.635452], [3.789398, 0.83938, 15.020367], [5.696842, 2.498089, 16.195444], [3.799987, 4.230389, 16.855636], [3.803235, 1.665525, 17.734711], [5.696715, 3.399728, 18.616608], [5.696924, 0.836609, 19.432103], [5.694281, 1.674006, 0.844235], [7.596714, 3.419237, 1.754028], [7.596561, 0.853598, 2.593973], [5.693915, 2.550848, 3.273553], [5.697116, 8.520018, 4.471841], [5.696046, 2.556585, 13.828153], [7.596843, 4.269444, 13.189396], [3.795518, 1.721396, 12.280852], [5.695472, 3.448924, 11.38228], [5.695997, 0.876888, 10.612467], [3.796492, 2.573279, 9.732018], [5.696485, 4.275241, 8.837914], [5.694243, 1.700195, 8.070593], [7.596235, 3.428754, 7.180944], [3.796475, 0.871462, 6.261506], [5.699966, 2.602684, 5.639388], [5.697408, 5.091446, 15.011144], [7.596363, 6.755191, 16.19724], [5.696789, 8.472841, 16.844243], [5.696537, 5.927708, 17.730527], [7.600927, 7.642063, 18.635393], [7.598253, 5.083975, 19.449042], [7.596566, 5.913231, 0.832727], [1.897559, 7.649324, 1.762715], [1.927605, 5.067139, 2.599102], [7.596832, 6.751579, 3.228767], [7.596679, 4.284549, 4.451548], [7.594755, 6.801074, 13.825709], [1.8966, 8.516887, 13.191821], [5.696291, 5.970237, 12.277138], [7.595567, 7.696114, 11.382447], [7.596363, 5.126654, 10.603566], [5.694831, 6.823077, 9.724901], [7.595926, 8.522534, 8.839545], [7.596182, 5.955126, 8.065159], [1.892318, 7.673386, 7.164193], [5.700791, 5.123406, 6.251588], [7.596061, 6.864075, 5.608327]]}}, {"cell": "Σ5(210) tilt boundary with one Zn", "site": "in place of one Rh, 0.1 Å from site 1, with like sites only 2.37 Å apart, 10 neighbours at 2.38–2.88 Å and the next at 3.58", "energy_from_the_grain_eV": -0.242, "k_mesh": [4, 4, 2], "energy_eV": -561443.209523291, "stress_GPa": [[2.6362, 0.0022, 0.001], [0.0022, 3.1657, 0.2226], [0.001, 0.2226, -0.0581]], "total_site_moment_bohr_magnetons": 0.0, "start_made_by": "relaxation in the learned potential PET-OMat", "start_angstrom": {"symbols": ["Rh", "Rh", "Rh", "Rh", "Rh", "Rh", "Rh", "Rh", "Rh", "Rh", "Rh", "Rh", "Rh", "Rh", "Rh", "Rh", "Rh", "Rh", "Rh", "Rh", "Rh", "Rh", "Rh", "Rh", "Rh", "Rh", "Rh", "Rh", "Rh", "Rh", "Rh", "Rh", "Rh", "Rh", "Rh", "Rh", "Rh", "Rh", "Rh", "Rh", "Rh", "Rh", "Rh", "Rh", "Rh", "Rh", "Rh", "Rh", "Rh", "Rh", "Rh", "Rh", "Rh", "Rh", "Rh", "Zn", "Rh", "Rh", "Rh", "Rh", "Rh", "Rh", "Rh", "Rh", "Rh", "Rh", "Rh", "Rh", "Rh", "Rh", "Rh", "Rh", "Rh", "Rh", "Rh", "Rh", "Rh", "Rh", "Rh", "Rh", "Rh", "Rh", "Rh", "Rh", "Rh", "Rh", "Rh", "Rh"], "cell": [[7.5994, 0.0, 0.0], [0.0, 8.496387, 0.0], [1.89985, 0.849639, 19.427952]], "positions": [[7.592125, 0.834057, 15.031769], [1.898715, 2.516617, 16.19128], [7.592457, 4.2359, 16.839953], [7.599033, 1.672627, 17.71164], [1.898402, 3.398905, 18.621447], [9.498053, 0.839463, 19.442456], [1.896617, 1.673855, 0.832141], [3.798851, 3.395906, 1.72318], [3.79888, 0.842535, 2.603182], [1.902142, 2.562222, 3.263981], [1.896527, 8.512006, 4.454193], [1.894928, 2.551175, 13.82401], [3.758942, 4.28553, 13.184395], [7.605397, 1.711757, 12.291308], [1.894695, 3.444672, 11.387801], [1.895044, 0.864643, 10.598647], [7.591751, 2.567682, 9.738926], [1.895369, 4.264451, 8.850225], [1.895274, 1.698974, 8.067484], [3.794806, 3.413762, 7.184747], [7.593958, 0.867373, 6.272283], [1.895618, 2.592378, 5.633991], [1.896225, 5.092303, 15.039694], [3.800194, 6.755276, 16.197227], [1.8986, 8.487337, 16.851789], [1.898618, 5.922988, 17.723057], [3.798108, 7.647183, 18.62357], [3.796518, 5.085469, 19.439414], [3.798258, 5.923219, 0.833875], [5.698293, 7.648934, 1.738282], [5.697473, 5.090884, 2.604646], [3.798582, 6.810088, 3.265643], [3.797007, 4.263026, 4.454183], [3.792797, 6.805546, 13.831012], [5.694511, 8.500359, 13.177988], [1.895318, 5.991727, 12.26571], [3.791952, 7.685286, 11.394491], [3.795566, 5.117019, 10.616081], [1.894829, 6.813294, 9.721844], [3.78987, 8.519771, 8.859315], [3.796893, 5.944541, 8.073505], [5.695541, 7.664789, 7.188261], [1.895601, 5.116582, 6.268724], [3.794264, 6.838973, 5.63528], [3.798924, 0.834927, 15.032194], [5.698459, 2.496577, 16.175039], [3.803519, 4.236032, 16.839943], [3.797973, 1.672525, 17.711251], [5.698409, 3.393772, 18.62049], [5.698694, 0.839265, 19.439368], [5.700192, 1.67439, 0.833592], [7.598159, 3.401096, 1.740329], [7.598205, 0.843725, 2.603576], [5.695049, 2.564036, 3.265794], [5.696045, 8.511951, 4.4575], [5.694577, 2.605036, 13.793186], [7.630485, 4.285723, 13.18368], [3.78392, 1.711823, 12.290227], [5.694694, 3.443368, 11.384372], [5.694602, 0.878024, 10.64135], [3.797827, 2.567855, 9.738717], [5.695156, 4.267672, 8.847966], [5.69522, 1.692261, 8.080652], [7.596432, 3.414096, 7.184017], [3.796726, 0.867225, 6.272449], [5.694898, 2.587501, 5.636299], [5.69585, 5.087164, 15.014202], [7.596967, 6.755655, 16.197211], [5.698282, 8.48955, 16.842192], [5.698517, 5.916236, 17.721815], [7.598515, 7.647239, 18.623938], [7.600422, 5.08546, 19.439376], [7.598222, 5.922518, 0.836094], [1.898945, 7.648859, 1.737814], [1.89995, 5.090359, 2.6037], [7.59838, 6.811092, 3.266296], [7.595561, 4.263466, 4.454721], [7.596005, 6.805501, 13.830918], [1.895087, 8.520377, 13.210915], [5.694881, 5.945104, 12.297217], [7.597279, 7.685403, 11.394501], [7.593942, 5.117067, 10.616009], [5.694779, 6.816926, 9.738049], [7.600461, 8.519927, 8.859334], [7.593248, 5.944528, 8.073585], [1.895982, 7.662648, 7.185577], [5.695406, 5.113311, 6.283505], [7.595963, 6.839079, 5.635437]]}, "relaxed_by_dft_angstrom": {"symbols": ["Rh", "Rh", "Rh", "Rh", "Rh", "Rh", "Rh", "Rh", "Rh", "Rh", "Rh", "Rh", "Rh", "Rh", "Rh", "Rh", "Rh", "Rh", "Rh", "Rh", "Rh", "Rh", "Rh", "Rh", "Rh", "Rh", "Rh", "Rh", "Rh", "Rh", "Rh", "Rh", "Rh", "Rh", "Rh", "Rh", "Rh", "Rh", "Rh", "Rh", "Rh", "Rh", "Rh", "Rh", "Rh", "Rh", "Rh", "Rh", "Rh", "Rh", "Rh", "Rh", "Rh", "Rh", "Rh", "Zn", "Rh", "Rh", "Rh", "Rh", "Rh", "Rh", "Rh", "Rh", "Rh", "Rh", "Rh", "Rh", "Rh", "Rh", "Rh", "Rh", "Rh", "Rh", "Rh", "Rh", "Rh", "Rh", "Rh", "Rh", "Rh", "Rh", "Rh", "Rh", "Rh", "Rh", "Rh", "Rh"], "cell": [[7.5994, 0.0, 0.0], [0.0, 8.496387, 0.0], [1.89985, 0.849639, 19.427952]], "positions": [[7.593814, 0.835501, 15.031854], [1.89801, 2.515739, 16.195078], [7.594055, 4.234247, 16.839241], [7.590997, 1.670373, 17.700598], [1.897697, 3.398428, 18.62202], [9.497008, 0.837033, 19.437492], [1.895715, 1.67051, 0.828551], [3.797385, 3.395249, 1.726571], [3.798557, 0.837884, 2.600012], [1.900556, 2.554947, 3.264974], [1.897668, 8.509649, 4.453491], [1.895418, 2.561637, 13.828883], [3.765803, 4.284671, 13.191128], [7.601378, 1.713003, 12.299465], [1.89596, 3.444507, 11.389994], [1.895642, 0.86761, 10.602094], [7.591537, 2.572457, 9.742285], [1.896205, 4.264662, 8.853688], [1.895735, 1.70124, 8.068292], [3.795067, 3.41899, 7.182032], [7.592246, 0.868449, 6.271839], [1.895727, 2.595476, 5.634575], [1.896601, 5.091057, 15.036393], [3.803341, 6.751706, 16.199166], [1.897353, 8.484372, 16.846979], [1.897739, 5.92179, 17.718812], [3.795826, 7.648254, 18.621287], [3.797104, 5.081922, 19.437278], [3.797139, 5.91873, 0.833492], [5.697876, 7.648235, 1.736738], [5.696832, 5.085991, 2.601959], [3.798336, 6.80483, 3.266864], [3.796475, 4.264147, 4.452971], [3.790457, 6.809171, 13.833455], [5.695568, 8.502986, 13.175579], [1.895766, 5.991312, 12.276919], [3.794062, 7.690563, 11.394737], [3.795735, 5.119582, 10.621319], [1.895911, 6.814758, 9.724556], [3.788695, 8.521992, 8.858808], [3.796361, 5.946691, 8.07706], [5.696098, 7.667689, 7.190876], [1.895833, 5.116919, 6.269924], [3.795245, 6.84305, 5.637662], [3.799075, 0.835686, 15.031863], [5.697274, 2.491968, 16.163858], [3.800613, 4.234194, 16.839181], [3.803674, 1.670221, 17.700348], [5.697669, 3.392011, 18.615418], [5.697524, 0.834542, 19.439971], [5.699371, 1.671693, 0.829655], [7.597539, 3.398607, 1.738565], [7.596523, 0.839787, 2.604755], [5.695017, 2.558351, 3.266435], [5.696171, 8.512082, 4.454466], [5.6952, 2.598935, 13.782684], [7.625194, 4.284571, 13.191348], [3.789425, 1.713185, 12.299237], [5.695319, 3.448673, 11.384719], [5.695472, 0.882451, 10.640965], [3.799552, 2.572087, 9.741336], [5.695744, 4.270665, 8.843621], [5.696274, 1.693495, 8.081007], [7.59662, 3.418521, 7.183065], [3.799362, 0.869268, 6.274513], [5.695816, 2.59178, 5.637251], [5.696207, 5.076758, 15.019542], [7.59246, 6.751908, 16.199051], [5.697426, 8.485299, 16.845475], [5.697458, 5.912864, 17.719541], [7.598941, 7.64793, 18.621351], [7.597933, 5.082093, 19.437976], [7.597554, 5.919404, 0.83547], [1.897335, 7.648073, 1.73664], [1.898363, 5.085079, 2.60282], [7.596695, 6.808789, 3.267126], [7.597106, 4.263456, 4.452624], [7.599433, 6.809059, 13.833311], [1.896112, 8.528227, 13.210127], [5.695311, 5.946757, 12.295922], [7.596738, 7.690386, 11.394801], [7.595037, 5.119458, 10.621533], [5.695635, 6.81687, 9.740677], [7.602786, 8.522155, 8.85868], [7.59534, 5.946897, 8.077593], [1.896032, 7.669528, 7.17913], [5.696219, 5.115862, 6.279298], [7.596329, 6.839803, 5.637089]]}}, {"cell": "Σ5(210) tilt boundary with one Zn", "site": "in place of one Rh, 0.0 Å from site 2, 12 neighbours at 2.77–2.85 Å and the next at 3.80", "energy_from_the_grain_eV": -0.13, "k_mesh": [4, 4, 2], "energy_eV": -561443.10088623, "stress_GPa": [[2.4214, -0.0016, 0.0063], [-0.0016, 2.8528, 0.0959], [0.0063, 0.0959, -0.6669]], "total_site_moment_bohr_magnetons": 0.0, "start_made_by": "relaxation in the learned potential PET-OMat", "start_angstrom": {"symbols": ["Rh", "Rh", "Rh", "Rh", "Rh", "Rh", "Rh", "Rh", "Rh", "Rh", "Rh", "Rh", "Rh", "Rh", "Rh", "Rh", "Rh", "Rh", "Rh", "Rh", "Rh", "Rh", "Zn", "Rh", "Rh", "Rh", "Rh", "Rh", "Rh", "Rh", "Rh", "Rh", "Rh", "Rh", "Rh", "Rh", "Rh", "Rh", "Rh", "Rh", "Rh", "Rh", "Rh", "Rh", "Rh", "Rh", "Rh", "Rh", "Rh", "Rh", "Rh", "Rh", "Rh", "Rh", "Rh", "Rh", "Rh", "Rh", "Rh", "Rh", "Rh", "Rh", "Rh", "Rh", "Rh", "Rh", "Rh", "Rh", "Rh", "Rh", "Rh", "Rh", "Rh", "Rh", "Rh", "Rh", "Rh", "Rh", "Rh", "Rh", "Rh", "Rh", "Rh", "Rh", "Rh", "Rh", "Rh", "Rh"], "cell": [[7.5994, 0.0, 0.0], [0.0, 8.496387, 0.0], [1.89985, 0.849639, 19.427952]], "positions": [[7.583927, 0.852627, 15.012527], [1.89823, 2.518724, 16.191357], [7.599333, 4.243096, 16.877874], [7.597346, 1.685605, 17.717307], [1.898137, 3.42306, 18.616956], [9.497986, 0.855999, 19.444711], [1.901456, 1.697204, 0.832962], [3.798207, 3.421842, 1.746421], [3.798324, 0.861569, 2.615967], [1.896474, 2.582152, 3.265626], [1.896011, 8.51499, 4.454031], [1.895139, 2.518975, 13.826198], [3.792703, 4.241809, 13.170711], [7.593589, 1.696973, 12.282377], [1.895103, 3.432929, 11.396667], [1.895344, 0.855511, 10.616476], [7.591722, 2.556937, 9.734691], [1.895721, 4.25318, 8.849629], [1.895556, 1.684503, 8.075941], [3.795216, 3.403844, 7.183857], [7.59442, 0.858216, 6.267793], [1.895218, 2.577581, 5.635653], [1.897068, 5.076184, 15.01309], [3.817394, 6.780688, 16.186713], [1.898203, 8.484454, 16.858996], [1.898092, 5.958827, 17.710249], [3.797931, 7.664594, 18.630666], [3.796355, 5.108019, 19.449941], [3.79811, 5.941755, 0.838401], [5.697488, 7.670839, 1.744677], [5.697564, 5.10857, 2.612576], [3.79846, 6.83077, 3.267025], [3.795818, 4.266475, 4.45455], [3.813132, 6.778962, 13.831337], [5.695387, 8.503994, 13.175062], [1.895439, 5.970551, 12.287028], [3.794566, 7.674914, 11.382339], [3.792655, 5.107116, 10.611353], [1.895326, 6.807015, 9.722839], [3.796454, 8.50358, 8.843437], [3.795843, 5.930794, 8.070954], [5.696324, 7.651487, 7.181603], [1.895788, 5.105983, 6.268879], [3.794303, 6.82701, 5.634613], [3.807368, 0.851499, 15.012428], [5.697622, 2.528324, 16.194341], [3.79591, 4.243004, 16.878314], [3.799106, 1.685834, 17.717802], [5.698302, 3.412952, 18.631674], [5.698154, 0.856476, 19.45889], [5.694736, 1.69707, 0.832346], [7.598272, 3.419306, 1.738392], [7.598257, 0.861947, 2.605159], [5.700146, 2.581987, 3.264645], [5.697218, 8.515074, 4.450673], [5.695008, 2.530347, 13.824815], [7.597144, 4.242006, 13.172165], [3.797224, 1.696804, 12.28247], [5.694772, 3.422392, 11.379557], [5.694907, 0.855178, 10.603144], [3.797991, 2.556789, 9.734728], [5.695229, 4.254975, 8.841885], [5.695135, 1.682802, 8.068387], [7.596342, 3.403917, 7.184297], [3.796627, 0.858564, 6.267709], [5.695528, 2.580333, 5.633634], [5.6949, 5.086102, 15.010759], [7.578463, 6.781106, 16.18604], [5.697743, 8.505376, 16.875934], [5.698322, 5.936186, 17.727666], [7.598459, 7.664414, 18.630131], [7.600079, 5.108154, 19.449953], [7.597692, 5.946633, 0.843438], [1.899249, 7.670633, 1.74475], [1.899294, 5.108691, 2.612375], [7.597849, 6.832099, 3.26382], [7.597021, 4.265716, 4.452815], [7.576389, 6.779081, 13.830948], [1.895377, 8.482854, 13.193457], [5.695132, 5.949239, 12.270728], [7.595212, 7.674924, 11.382295], [7.596878, 5.106998, 10.611539], [5.694846, 6.801868, 9.729533], [7.594299, 8.503554, 8.843738], [7.594676, 5.930393, 8.071719], [1.895602, 7.652145, 7.186255], [5.695757, 5.107446, 6.266678], [7.596317, 6.826337, 5.63292]]}, "relaxed_by_dft_angstrom": {"symbols": ["Rh", "Rh", "Rh", "Rh", "Rh", "Rh", "Rh", "Rh", "Rh", "Rh", "Rh", "Rh", "Rh", "Rh", "Rh", "Rh", "Rh", "Rh", "Rh", "Rh", "Rh", "Rh", "Zn", "Rh", "Rh", "Rh", "Rh", "Rh", "Rh", "Rh", "Rh", "Rh", "Rh", "Rh", "Rh", "Rh", "Rh", "Rh", "Rh", "Rh", "Rh", "Rh", "Rh", "Rh", "Rh", "Rh", "Rh", "Rh", "Rh", "Rh", "Rh", "Rh", "Rh", "Rh", "Rh", "Rh", "Rh", "Rh", "Rh", "Rh", "Rh", "Rh", "Rh", "Rh", "Rh", "Rh", "Rh", "Rh", "Rh", "Rh", "Rh", "Rh", "Rh", "Rh", "Rh", "Rh", "Rh", "Rh", "Rh", "Rh", "Rh", "Rh", "Rh", "Rh", "Rh", "Rh", "Rh", "Rh"], "cell": [[7.5994, 0.0, 0.0], [0.0, 8.496387, 0.0], [1.89985, 0.849639, 19.427952]], "positions": [[7.590339, 0.858379, 15.010617], [1.89783, 2.527059, 16.192178], [7.591007, 4.244972, 16.881844], [7.596313, 1.685048, 17.714354], [1.897777, 3.426396, 18.61755], [9.497096, 0.854905, 19.445675], [1.899951, 1.694408, 0.830654], [3.798066, 3.422919, 1.746105], [3.797716, 0.860943, 2.614415], [1.896959, 2.580349, 3.26534], [1.895853, 8.517141, 4.452639], [1.89593, 2.521255, 13.826307], [3.799932, 4.24419, 13.169416], [7.592771, 1.69614, 12.284876], [1.89592, 3.434894, 11.396437], [1.895656, 0.854151, 10.61564], [7.593486, 2.555831, 9.73711], [1.89637, 4.253658, 8.849282], [1.89633, 1.684609, 8.07612], [3.794352, 3.404833, 7.18397], [7.594325, 0.858701, 6.26586], [1.895438, 2.579086, 5.635527], [1.896904, 5.058012, 15.010664], [3.81673, 6.781803, 16.188379], [1.897537, 8.485777, 16.855041], [1.897721, 5.953804, 17.691916], [3.795625, 7.666255, 18.63016], [3.79433, 5.107486, 19.449654], [3.797851, 5.939649, 0.835803], [5.697124, 7.670043, 1.745622], [5.696483, 5.107406, 2.613846], [3.797581, 6.829512, 3.267628], [3.794955, 4.266921, 4.455824], [3.815006, 6.785312, 13.833612], [5.695775, 8.504475, 13.183691], [1.895901, 5.964189, 12.307834], [3.794174, 7.675319, 11.382088], [3.791919, 5.107647, 10.613383], [1.896059, 6.804615, 9.723772], [3.79664, 8.503419, 8.841886], [3.797112, 5.931515, 8.070852], [5.696486, 7.652516, 7.18126], [1.896248, 5.105693, 6.267589], [3.794567, 6.828767, 5.635253], [3.802224, 0.857939, 15.010148], [5.697481, 2.526036, 16.195341], [3.803274, 4.245143, 16.882031], [3.798458, 1.6849, 17.71438], [5.69737, 3.415574, 18.633536], [5.697463, 0.853432, 19.454227], [5.694957, 1.694268, 0.829774], [7.596788, 3.418322, 1.739664], [7.597386, 0.859681, 2.605854], [5.698884, 2.57816, 3.265825], [5.697741, 8.515543, 4.452366], [5.695147, 2.530315, 13.82481], [7.591453, 4.244215, 13.169438], [3.798297, 1.696002, 12.284981], [5.695322, 3.423739, 11.377308], [5.695539, 0.853739, 10.605694], [3.797728, 2.55555, 9.737308], [5.695297, 4.257013, 8.840654], [5.695606, 1.682718, 8.069374], [7.597158, 3.405358, 7.184489], [3.79746, 0.858585, 6.264919], [5.696055, 2.583075, 5.6347], [5.696185, 5.084504, 15.009837], [7.578631, 6.782248, 16.188114], [5.697248, 8.504252, 16.865534], [5.697515, 5.936599, 17.729905], [7.599137, 7.666279, 18.630343], [7.600548, 5.107712, 19.449839], [7.596955, 5.942467, 0.841974], [1.89833, 7.670032, 1.745199], [1.898817, 5.107603, 2.610292], [7.597958, 6.829205, 3.265007], [7.598178, 4.267185, 4.452408], [7.575779, 6.78484, 13.833529], [1.895907, 8.482329, 13.19196], [5.695282, 5.947021, 12.272937], [7.596857, 7.675534, 11.382286], [7.598862, 5.107881, 10.613061], [5.695438, 6.798917, 9.733247], [7.594933, 8.503434, 8.842639], [7.594389, 5.930154, 8.07265], [1.895308, 7.654182, 7.184768], [5.695583, 5.107545, 6.262851], [7.596344, 6.828202, 5.63413]]}}, {"cell": "Σ5(210) tilt boundary with one Zn", "site": "interstitial, 11 neighbours at 2.34–3.17 Å and the next at 3.71", "energy_from_the_grain_eV": 0.213, "k_mesh": [4, 4, 2], "energy_eV": -567857.9261005268, "stress_GPa": [[0.5501, -0.0003, 0.0074], [-0.0003, 1.2596, 0.1168], [0.0074, 0.1168, -3.744]], "total_site_moment_bohr_magnetons": 0.0, "start_made_by": "relaxation in the learned potential PET-OMat", "start_angstrom": {"symbols": ["Rh", "Rh", "Rh", "Rh", "Rh", "Rh", "Rh", "Rh", "Rh", "Rh", "Rh", "Rh", "Rh", "Rh", "Rh", "Rh", "Rh", "Rh", "Rh", "Rh", "Rh", "Rh", "Rh", "Rh", "Rh", "Rh", "Rh", "Rh", "Rh", "Rh", "Rh", "Rh", "Rh", "Rh", "Rh", "Rh", "Rh", "Rh", "Rh", "Rh", "Rh", "Rh", "Rh", "Rh", "Rh", "Rh", "Rh", "Rh", "Rh", "Rh", "Rh", "Rh", "Rh", "Rh", "Rh", "Rh", "Rh", "Rh", "Rh", "Rh", "Rh", "Rh", "Rh", "Rh", "Rh", "Rh", "Rh", "Rh", "Rh", "Rh", "Rh", "Rh", "Rh", "Rh", "Rh", "Rh", "Rh", "Rh", "Rh", "Rh", "Rh", "Rh", "Rh", "Rh", "Rh", "Rh", "Rh", "Rh", "Zn"], "cell": [[7.5994, 0.0, 0.0], [0.0, 8.496387, 0.0], [1.89985, 0.849639, 19.427952]], "positions": [[7.559834, 0.866631, 15.011862], [1.895923, 2.526453, 16.207929], [7.588581, 4.264656, 16.883838], [7.585976, 1.730381, 17.768521], [1.896345, 3.446164, 18.646967], [9.495776, 0.904682, 19.556624], [1.898343, 1.725873, 0.868964], [3.797094, 3.447553, 1.751945], [3.796586, 0.889263, 2.639332], [1.903691, 2.618592, 3.273473], [1.898856, 8.514941, 4.459511], [1.895382, 2.478012, 13.812252], [3.805671, 4.212233, 13.161075], [7.586934, 1.690372, 12.232908], [1.894651, 3.40292, 11.366755], [1.894772, 0.856034, 10.511434], [7.592496, 2.539034, 9.698158], [1.894744, 4.231081, 8.825634], [1.894972, 1.667096, 8.032143], [3.797314, 3.390591, 7.167144], [7.593429, 0.846819, 6.253173], [1.895269, 2.567495, 5.624202], [1.895549, 4.939613, 14.988639], [3.935721, 6.781049, 16.230035], [1.895422, 8.587761, 17.107593], [1.896495, 5.96144, 17.701001], [3.8042, 7.687534, 18.674972], [3.778178, 5.13071, 19.473811], [3.796006, 5.964166, 0.880941], [5.693664, 7.696266, 1.77663], [5.70038, 5.133537, 2.633815], [3.796858, 6.86207, 3.281681], [3.79653, 4.274034, 4.449402], [3.897704, 6.720854, 13.789893], [5.69426, 8.483057, 13.145559], [1.895379, 5.917726, 12.287048], [3.800893, 7.647924, 11.345211], [3.778975, 5.078644, 10.585206], [1.894647, 6.778128, 9.710212], [3.797328, 8.481966, 8.818078], [3.789138, 5.907803, 8.056622], [5.695657, 7.635226, 7.16862], [1.894338, 5.093648, 6.259299], [3.794005, 6.804155, 5.6375], [3.830074, 0.865972, 15.011345], [5.695858, 2.549111, 16.202801], [3.802944, 4.263981, 16.884139], [3.806269, 1.730558, 17.76787], [5.696113, 3.427719, 18.653898], [5.696204, 0.887974, 19.487875], [5.694028, 1.726414, 0.870397], [7.595942, 3.442637, 1.766683], [7.596461, 0.891945, 2.66699], [5.689401, 2.620143, 3.277021], [5.691955, 8.516025, 4.455292], [5.694936, 2.494363, 13.808092], [7.584194, 4.212433, 13.161568], [3.803073, 1.690481, 12.233048], [5.694391, 3.393647, 11.359093], [5.694422, 0.835512, 10.579099], [3.796273, 2.538894, 9.698072], [5.695101, 4.236375, 8.830732], [5.694668, 1.664691, 8.053945], [7.59287, 3.390179, 7.166696], [3.79617, 0.845804, 6.253881], [5.694209, 2.560299, 5.631163], [5.694861, 5.061073, 15.006097], [7.455683, 6.781871, 16.229498], [5.695014, 8.541385, 16.919357], [5.69594, 5.928927, 17.84033], [7.587724, 7.687268, 18.674927], [7.614446, 5.130604, 19.473516], [7.596191, 5.964741, 0.855198], [1.899418, 7.695837, 1.777006], [1.893022, 5.133501, 2.634299], [7.595792, 6.851855, 3.276565], [7.593883, 4.270093, 4.452939], [7.491882, 6.721487, 13.789636], [1.894612, 8.53257, 12.942206], [5.694787, 5.903662, 12.17647], [7.588103, 7.648209, 11.344785], [7.610149, 5.078865, 10.584869], [5.69461, 6.780144, 9.692537], [7.59224, 8.482217, 8.818038], [7.600225, 5.908436, 8.054404], [1.89496, 7.636103, 7.168569], [5.695563, 5.094009, 6.260079], [7.595338, 6.80925, 5.63208], [1.895829, 7.468065, 15.040469]]}, "relaxed_by_dft_angstrom": {"symbols": ["Rh", "Rh", "Rh", "Rh", "Rh", "Rh", "Rh", "Rh", "Rh", "Rh", "Rh", "Rh", "Rh", "Rh", "Rh", "Rh", "Rh", "Rh", "Rh", "Rh", "Rh", "Rh", "Rh", "Rh", "Rh", "Rh", "Rh", "Rh", "Rh", "Rh", "Rh", "Rh", "Rh", "Rh", "Rh", "Rh", "Rh", "Rh", "Rh", "Rh", "Rh", "Rh", "Rh", "Rh", "Rh", "Rh", "Rh", "Rh", "Rh", "Rh", "Rh", "Rh", "Rh", "Rh", "Rh", "Rh", "Rh", "Rh", "Rh", "Rh", "Rh", "Rh", "Rh", "Rh", "Rh", "Rh", "Rh", "Rh", "Rh", "Rh", "Rh", "Rh", "Rh", "Rh", "Rh", "Rh", "Rh", "Rh", "Rh", "Rh", "Rh", "Rh", "Rh", "Rh", "Rh", "Rh", "Rh", "Rh", "Zn"], "cell": [[7.5994, 0.0, 0.0], [0.0, 8.496387, 0.0], [1.89985, 0.849639, 19.427952]], "positions": [[7.5548, 0.863483, 15.013351], [1.895825, 2.530534, 16.205777], [7.593429, 4.262075, 16.885128], [7.584843, 1.726709, 17.76465], [1.89596, 3.446152, 18.643476], [9.495305, 0.902938, 19.556954], [1.896568, 1.726062, 0.867052], [3.796288, 3.45059, 1.75197], [3.795664, 0.891043, 2.640231], [1.902538, 2.622534, 3.272795], [1.900975, 8.514757, 4.458461], [1.894989, 2.481909, 13.813984], [3.799176, 4.209877, 13.160601], [7.586156, 1.687286, 12.239351], [1.895293, 3.399697, 11.367088], [1.895145, 0.849256, 10.515008], [7.594412, 2.537478, 9.699071], [1.895299, 4.229159, 8.82517], [1.895103, 1.667656, 8.030624], [3.797719, 3.39048, 7.164794], [7.593202, 0.844316, 6.246513], [1.895717, 2.56361, 5.624113], [1.894752, 4.953973, 14.985492], [3.925172, 6.78114, 16.23269], [1.895797, 8.591529, 17.106336], [1.896114, 5.966443, 17.710386], [3.805532, 7.689798, 18.67567], [3.778897, 5.131151, 19.474299], [3.795655, 5.964657, 0.878365], [5.693136, 7.69895, 1.777921], [5.700093, 5.134257, 2.635187], [3.79645, 6.860888, 3.279753], [3.795835, 4.274407, 4.448889], [3.888052, 6.720425, 13.787976], [5.694774, 8.481511, 13.14863], [1.895214, 5.92212, 12.279156], [3.802649, 7.647293, 11.343521], [3.780302, 5.077362, 10.586227], [1.895144, 6.776815, 9.707662], [3.796885, 8.480694, 8.816183], [3.790792, 5.905082, 8.057112], [5.69591, 7.634899, 7.16779], [1.894835, 5.090523, 6.255467], [3.794253, 6.803025, 5.637146], [3.834977, 0.863667, 15.015013], [5.695869, 2.553613, 16.203319], [3.797592, 4.262324, 16.884605], [3.806531, 1.726495, 17.763989], [5.695841, 3.431233, 18.652804], [5.69581, 0.88871, 19.488634], [5.695206, 1.72682, 0.869228], [7.595168, 3.442516, 1.763186], [7.59619, 0.896502, 2.673784], [5.689477, 2.622483, 3.276857], [5.690542, 8.515076, 4.454573], [5.694795, 2.499742, 13.80941], [7.591013, 4.210183, 13.159686], [3.803391, 1.687558, 12.239349], [5.694712, 3.395319, 11.360176], [5.694731, 0.835486, 10.581519], [3.795567, 2.537281, 9.698536], [5.695237, 4.234542, 8.83119], [5.695496, 1.661893, 8.05507], [7.592554, 3.38964, 7.16521], [3.797246, 0.843162, 6.250146], [5.694671, 2.559642, 5.630697], [5.695244, 5.06437, 15.007887], [7.466419, 6.78016, 16.232849], [5.69592, 8.536551, 16.915558], [5.695475, 5.924705, 17.823852], [7.585829, 7.69008, 18.675916], [7.612408, 5.131298, 19.47447], [7.595712, 5.962673, 0.856892], [1.898681, 7.69892, 1.77787], [1.891917, 5.134416, 2.634982], [7.595308, 6.856092, 3.27683], [7.595431, 4.270613, 4.452127], [7.50193, 6.720947, 13.788037], [1.895409, 8.535617, 12.947761], [5.694882, 5.899308, 12.195197], [7.586975, 7.647332, 11.343724], [7.609457, 5.077335, 10.586132], [5.695128, 6.779046, 9.695014], [7.593389, 8.481082, 8.815886], [7.599467, 5.905406, 8.056111], [1.894567, 7.636359, 7.165908], [5.69561, 5.092693, 6.258801], [7.595747, 6.804726, 5.632513], [1.895625, 7.481355, 15.039865]]}}, {"cell": "clean Σ9(221) tilt boundary", "k_mesh": [4, 4, 2], "energy_eV": -615856.3910071611, "stress_GPa": [[0.2942, -0.0, -0.0], [-0.0, -0.4854, -0.0], [-0.0, -0.0, -0.7075]], "total_site_moment_bohr_magnetons": 0.0, "start_made_by": "relaxation in the learned potential PET-OMat", "start_angstrom": {"symbols": ["Rh", "Rh", "Rh", "Rh", "Rh", "Rh", "Rh", "Rh", "Rh", "Rh", "Rh", "Rh", "Rh", "Rh", "Rh", "Rh", "Rh", "Rh", "Rh", "Rh", "Rh", "Rh", "Rh", "Rh", "Rh", "Rh", "Rh", "Rh", "Rh", "Rh", "Rh", "Rh", "Rh", "Rh", "Rh", "Rh", "Rh", "Rh", "Rh", "Rh", "Rh", "Rh", "Rh", "Rh", "Rh", "Rh", "Rh", "Rh", "Rh", "Rh", "Rh", "Rh", "Rh", "Rh", "Rh", "Rh", "Rh", "Rh", "Rh", "Rh", "Rh", "Rh", "Rh", "Rh", "Rh", "Rh", "Rh", "Rh", "Rh", "Rh", "Rh", "Rh", "Rh", "Rh", "Rh", "Rh", "Rh", "Rh", "Rh", "Rh", "Rh", "Rh", "Rh", "Rh", "Rh", "Rh", "Rh", "Rh", "Rh", "Rh", "Rh", "Rh", "Rh", "Rh", "Rh", "Rh"], "cell": [[8.060381, -0.0, -0.0], [-0.0, 8.060381, -0.0], [0.0, 0.0, 20.782022]], "positions": [[3.3586, 7.579174, 16.051456], [4.701997, 1.852554, 16.621307], [3.3586, 4.03587, 17.299337], [4.701997, 6.291034, 17.965432], [3.3586, 0.482644, 18.555604], [4.701997, 2.700612, 19.188815], [3.3586, 4.92499, 19.835748], [4.701997, 7.198304, 20.455529], [0.671807, 1.362302, 0.320441], [2.015203, 3.58027, 0.953652], [0.671807, 5.832261, 1.543824], [2.015203, 0.027043, 2.209919], [0.671807, 2.21036, 2.887949], [2.015203, 4.54412, 3.4578], [0.671807, 6.694467, 4.010562], [2.015203, 2.664277, 5.107683], [2.015203, 5.428828, 15.498694], [3.3586, 1.398637, 14.401573], [2.015203, 3.548984, 13.848811], [3.3586, 5.882744, 13.27896], [2.015203, 8.066061, 12.600929], [3.3586, 2.260843, 11.934835], [2.015203, 4.512834, 11.344663], [3.3586, 6.730802, 10.711452], [2.015203, 0.8948, 10.064519], [3.3586, 3.168114, 9.444737], [2.015203, 5.392493, 8.797804], [3.3586, 7.61046, 8.164593], [2.015203, 1.80207, 7.574421], [3.3586, 4.057234, 6.908327], [2.015203, 6.240551, 6.230296], [3.3586, 0.51393, 5.660445], [6.045394, 7.579174, 16.051456], [7.388791, 1.852554, 16.621307], [6.045394, 4.03587, 17.299337], [7.388791, 6.291034, 17.965432], [6.045394, 0.482644, 18.555604], [7.388791, 2.700612, 19.188815], [6.045394, 4.92499, 19.835748], [7.388791, 7.198304, 20.455529], [3.3586, 1.362302, 0.320441], [4.701997, 3.58027, 0.953652], [3.3586, 5.832261, 1.543824], [4.701997, 0.027043, 2.209919], [3.3586, 2.21036, 2.887949], [4.701997, 4.54412, 3.4578], [3.3586, 6.694467, 4.010562], [4.701997, 2.664277, 5.107683], [4.701997, 5.428828, 15.498694], [6.045394, 1.398637, 14.401573], [4.701997, 3.548984, 13.848811], [6.045394, 5.882744, 13.27896], [4.701997, 8.066061, 12.600929], [6.045394, 2.260843, 11.934835], [4.701997, 4.512834, 11.344663], [6.045394, 6.730802, 10.711452], [4.701997, 0.8948, 10.064519], [6.045394, 3.168114, 9.444737], [4.701997, 5.392493, 8.797804], [6.045394, 7.61046, 8.164593], [4.701997, 1.80207, 7.574421], [6.045394, 4.057234, 6.908327], [4.701997, 6.240551, 6.230296], [6.045394, 0.51393, 5.660445], [0.671807, 7.579174, 16.051456], [2.015203, 1.852554, 16.621307], [0.671807, 4.03587, 17.299337], [2.015203, 6.291034, 17.965432], [0.671807, 0.482644, 18.555604], [2.015203, 2.700612, 19.188815], [0.671807, 4.92499, 19.835748], [2.015203, 7.198304, 20.455529], [6.045394, 1.362302, 0.320441], [7.388791, 3.58027, 0.953652], [6.045394, 5.832261, 1.543824], [7.388791, 0.027043, 2.209919], [6.045394, 2.21036, 2.887949], [7.388791, 4.54412, 3.4578], [6.045394, 6.694467, 4.010562], [7.388791, 2.664277, 5.107683], [7.388791, 5.428828, 15.498694], [0.671807, 1.398637, 14.401573], [7.388791, 3.548984, 13.848811], [0.671807, 5.882744, 13.27896], [7.388791, 8.066061, 12.600929], [0.671807, 2.260843, 11.934835], [7.388791, 4.512834, 11.344663], [0.671807, 6.730802, 10.711452], [7.388791, 0.8948, 10.064519], [0.671807, 3.168114, 9.444737], [7.388791, 5.392493, 8.797804], [0.671807, 7.61046, 8.164593], [7.388791, 1.80207, 7.574421], [0.671807, 4.057234, 6.908327], [7.388791, 6.240551, 6.230296], [0.671807, 0.51393, 5.660445]]}, "relaxed_by_dft_angstrom": {"symbols": ["Rh", "Rh", "Rh", "Rh", "Rh", "Rh", "Rh", "Rh", "Rh", "Rh", "Rh", "Rh", "Rh", "Rh", "Rh", "Rh", "Rh", "Rh", "Rh", "Rh", "Rh", "Rh", "Rh", "Rh", "Rh", "Rh", "Rh", "Rh", "Rh", "Rh", "Rh", "Rh", "Rh", "Rh", "Rh", "Rh", "Rh", "Rh", "Rh", "Rh", "Rh", "Rh", "Rh", "Rh", "Rh", "Rh", "Rh", "Rh", "Rh", "Rh", "Rh", "Rh", "Rh", "Rh", "Rh", "Rh", "Rh", "Rh", "Rh", "Rh", "Rh", "Rh", "Rh", "Rh", "Rh", "Rh", "Rh", "Rh", "Rh", "Rh", "Rh", "Rh", "Rh", "Rh", "Rh", "Rh", "Rh", "Rh", "Rh", "Rh", "Rh", "Rh", "Rh", "Rh", "Rh", "Rh", "Rh", "Rh", "Rh", "Rh", "Rh", "Rh", "Rh", "Rh", "Rh", "Rh"], "cell": [[8.060381, 0.0, 0.0], [0.0, 8.060381, 0.0], [0.0, 0.0, 20.782022]], "positions": [[3.3586, 7.581341, 16.048625], [4.701997, 1.863163, 16.630248], [3.3586, 4.046292, 17.308897], [4.701997, 6.29341, 17.966564], [3.3586, 0.483321, 18.555436], [4.701997, 2.701338, 19.191984], [3.3586, 4.923671, 19.841101], [4.701997, 7.199623, 20.450177], [0.671807, 1.361575, 0.317271], [2.015203, 3.579593, 0.95382], [0.671807, 5.829884, 1.542692], [2.015203, 0.016621, 2.200359], [0.671807, 2.199751, 2.879008], [2.015203, 4.541954, 3.460631], [0.671807, 6.699629, 4.013869], [2.015203, 2.669439, 5.104376], [2.015203, 5.423666, 15.495387], [3.3586, 1.393475, 14.40488], [2.015203, 3.551151, 13.851642], [3.3586, 5.893353, 13.270019], [2.015203, 8.076483, 12.59137], [3.3586, 2.26322, 11.933703], [2.015203, 4.513511, 11.344831], [3.3586, 6.731529, 10.708282], [2.015203, 0.893481, 10.059166], [3.3586, 3.169433, 9.45009], [2.015203, 5.391766, 8.800973], [3.3586, 7.609784, 8.164425], [2.015203, 1.799694, 7.575553], [3.3586, 4.046812, 6.917886], [2.015203, 6.229941, 6.239237], [3.3586, 0.511763, 5.657614], [6.045394, 7.581341, 16.048625], [7.388791, 1.863163, 16.630248], [6.045394, 4.046292, 17.308897], [7.388791, 6.29341, 17.966564], [6.045394, 0.483321, 18.555436], [7.388791, 2.701338, 19.191984], [6.045394, 4.923671, 19.841101], [7.388791, 7.199623, 20.450177], [3.3586, 1.361575, 0.317271], [4.701997, 3.579593, 0.95382], [3.3586, 5.829884, 1.542692], [4.701997, 0.016621, 2.200359], [3.3586, 2.199751, 2.879008], [4.701997, 4.541954, 3.460631], [3.3586, 6.699629, 4.013869], [4.701997, 2.669439, 5.104376], [4.701997, 5.423666, 15.495387], [6.045394, 1.393475, 14.40488], [4.701997, 3.551151, 13.851642], [6.045394, 5.893353, 13.270019], [4.701997, 8.076483, 12.59137], [6.045394, 2.26322, 11.933703], [4.701997, 4.513511, 11.344831], [6.045394, 6.731529, 10.708282], [4.701997, 0.893481, 10.059166], [6.045394, 3.169433, 9.45009], [4.701997, 5.391766, 8.800973], [6.045394, 7.609784, 8.164425], [4.701997, 1.799694, 7.575553], [6.045394, 4.046812, 6.917886], [4.701997, 6.229941, 6.239237], [6.045394, 0.511763, 5.657614], [0.671807, 7.581341, 16.048625], [2.015203, 1.863163, 16.630248], [0.671807, 4.046292, 17.308897], [2.015203, 6.29341, 17.966564], [0.671807, 0.483321, 18.555436], [2.015203, 2.701338, 19.191984], [0.671807, 4.923671, 19.841101], [2.015203, 7.199623, 20.450177], [6.045394, 1.361575, 0.317271], [7.388791, 3.579593, 0.95382], [6.045394, 5.829884, 1.542692], [7.388791, 0.016621, 2.200359], [6.045394, 2.199751, 2.879008], [7.388791, 4.541954, 3.460631], [6.045394, 6.699629, 4.013869], [7.388791, 2.669439, 5.104376], [7.388791, 5.423666, 15.495387], [0.671807, 1.393475, 14.40488], [7.388791, 3.551151, 13.851642], [0.671807, 5.893353, 13.270019], [7.388791, 8.076483, 12.59137], [0.671807, 2.26322, 11.933703], [7.388791, 4.513511, 11.344831], [0.671807, 6.731529, 10.708282], [7.388791, 0.893481, 10.059166], [0.671807, 3.169433, 9.45009], [7.388791, 5.391766, 8.800973], [0.671807, 7.609784, 8.164425], [7.388791, 1.799694, 7.575553], [0.671807, 4.046812, 6.917886], [7.388791, 6.229941, 6.239237], [0.671807, 0.511763, 5.657614]]}}, {"cell": "Σ9(221) tilt boundary with one Zn", "site": "in place of one Rh, 0.0 Å from site 3, with like sites only 2.69 Å apart, 11 neighbours at 2.64–2.80 Å and the next at 3.26", "energy_from_the_grain_eV": -0.077, "k_mesh": [4, 4, 2], "energy_eV": -612767.4690355442, "stress_GPa": [[0.2874, -0.0, -0.0], [-0.0, -0.4866, -0.1438], [-0.0, -0.1438, -0.6681]], "total_site_moment_bohr_magnetons": 0.0, "start_made_by": "relaxation in the learned potential PET-OMat", "start_angstrom": {"symbols": ["Rh", "Zn", "Rh", "Rh", "Rh", "Rh", "Rh", "Rh", "Rh", "Rh", "Rh", "Rh", "Rh", "Rh", "Rh", "Rh", "Rh", "Rh", "Rh", "Rh", "Rh", "Rh", "Rh", "Rh", "Rh", "Rh", "Rh", "Rh", "Rh", "Rh", "Rh", "Rh", "Rh", "Rh", "Rh", "Rh", "Rh", "Rh", "Rh", "Rh", "Rh", "Rh", "Rh", "Rh", "Rh", "Rh", "Rh", "Rh", "Rh", "Rh", "Rh", "Rh", "Rh", "Rh", "Rh", "Rh", "Rh", "Rh", "Rh", "Rh", "Rh", "Rh", "Rh", "Rh", "Rh", "Rh", "Rh", "Rh", "Rh", "Rh", "Rh", "Rh", "Rh", "Rh", "Rh", "Rh", "Rh", "Rh", "Rh", "Rh", "Rh", "Rh", "Rh", "Rh", "Rh", "Rh", "Rh", "Rh", "Rh", "Rh", "Rh", "Rh", "Rh", "Rh", "Rh", "Rh"], "cell": [[8.060381, 0.0, 0.0], [0.0, 8.060381, 0.0], [0.0, 0.0, 20.782022]], "positions": [[3.363531, 7.570995, 16.044176], [4.702941, 1.91285, 16.62946], [3.350382, 4.068866, 17.342563], [4.702941, 6.307144, 17.969647], [3.362532, 0.502863, 18.549381], [4.702941, 2.713053, 19.221479], [3.360272, 4.940546, 19.851512], [4.702941, 7.214043, 20.450232], [0.672751, 1.36899, 0.321988], [2.016521, 3.587814, 0.958537], [0.672751, 5.845443, 1.538751], [2.016512, 0.025196, 2.2112], [0.672751, 2.208293, 2.881202], [2.015417, 4.549544, 3.464558], [0.672751, 6.704464, 4.018789], [2.014626, 2.670645, 5.107485], [2.01916, 5.427632, 15.498314], [3.366656, 1.377551, 14.410162], [2.018631, 3.537701, 13.87482], [3.360243, 5.888669, 13.273561], [2.015394, 8.070693, 12.587913], [3.358558, 2.260628, 11.935043], [2.01649, 4.509929, 11.353505], [3.360496, 6.72813, 10.707985], [2.01573, 0.893653, 10.061314], [3.358595, 3.168516, 9.452044], [2.014466, 5.391714, 8.806298], [3.359205, 7.610251, 8.168515], [2.015819, 1.800103, 7.579249], [3.359804, 4.046496, 6.921102], [2.015951, 6.230181, 6.244669], [3.359371, 0.514171, 5.66324], [6.042352, 7.570995, 16.044176], [7.389662, 1.889444, 16.626177], [6.055501, 4.068866, 17.342563], [7.391633, 6.315131, 17.974543], [6.04335, 0.502863, 18.549381], [7.386, 2.708234, 19.194946], [6.045611, 4.940546, 19.851512], [7.392328, 7.209088, 20.462193], [3.358954, 1.368612, 0.322317], [4.702941, 3.589869, 0.964549], [3.359266, 5.841142, 1.550738], [4.702941, 0.024819, 2.203776], [3.358556, 2.205909, 2.885736], [4.702941, 4.544998, 3.456102], [3.360948, 6.704749, 4.021001], [4.702941, 2.672125, 5.108726], [4.702941, 5.398992, 15.502387], [6.039226, 1.377551, 14.410162], [4.702941, 3.548182, 13.833118], [6.045639, 5.888669, 13.273561], [4.702941, 8.074954, 12.59796], [6.047324, 2.260628, 11.935043], [4.702941, 4.511849, 11.340189], [6.045386, 6.72813, 10.707985], [4.702941, 0.891077, 10.063892], [6.047287, 3.168516, 9.452044], [4.702941, 5.391157, 8.804006], [6.046677, 7.610251, 8.168515], [4.702941, 1.799112, 7.579257], [6.046079, 4.046496, 6.921102], [4.702941, 6.231446, 6.245012], [6.046512, 0.514171, 5.66324], [0.672751, 7.586297, 16.053282], [2.01622, 1.889444, 16.626177], [0.672751, 4.054235, 17.31227], [2.014249, 6.315131, 17.974543], [0.672751, 0.486841, 18.550187], [2.019883, 2.708234, 19.194946], [0.672751, 4.929083, 19.844957], [2.013554, 7.209088, 20.462193], [6.046928, 1.368612, 0.322317], [7.389361, 3.587814, 0.958537], [6.046617, 5.841142, 1.550738], [7.389371, 0.025196, 2.2112], [6.047326, 2.205909, 2.885736], [7.390465, 4.549544, 3.464558], [6.044934, 6.704749, 4.021001], [7.391256, 2.670645, 5.107485], [7.386723, 5.427632, 15.498314], [0.672751, 1.383335, 14.410502], [7.387251, 3.537701, 13.87482], [0.672751, 5.887125, 13.273019], [7.390488, 8.070693, 12.587913], [0.672751, 2.26177, 11.941113], [7.389393, 4.509929, 11.353505], [0.672751, 6.73429, 10.721156], [7.390152, 0.893653, 10.061314], [0.672751, 3.16914, 9.456305], [7.391416, 5.391714, 8.806298], [0.672751, 7.608732, 8.168506], [7.390063, 1.800103, 7.579249], [0.672751, 4.047223, 6.923801], [7.389932, 6.230181, 6.244669], [0.672751, 0.512516, 5.663901]]}, "relaxed_by_dft_angstrom": {"symbols": ["Rh", "Zn", "Rh", "Rh", "Rh", "Rh", "Rh", "Rh", "Rh", "Rh", "Rh", "Rh", "Rh", "Rh", "Rh", "Rh", "Rh", "Rh", "Rh", "Rh", "Rh", "Rh", "Rh", "Rh", "Rh", "Rh", "Rh", "Rh", "Rh", "Rh", "Rh", "Rh", "Rh", "Rh", "Rh", "Rh", "Rh", "Rh", "Rh", "Rh", "Rh", "Rh", "Rh", "Rh", "Rh", "Rh", "Rh", "Rh", "Rh", "Rh", "Rh", "Rh", "Rh", "Rh", "Rh", "Rh", "Rh", "Rh", "Rh", "Rh", "Rh", "Rh", "Rh", "Rh", "Rh", "Rh", "Rh", "Rh", "Rh", "Rh", "Rh", "Rh", "Rh", "Rh", "Rh", "Rh", "Rh", "Rh", "Rh", "Rh", "Rh", "Rh", "Rh", "Rh", "Rh", "Rh", "Rh", "Rh", "Rh", "Rh", "Rh", "Rh", "Rh", "Rh", "Rh", "Rh"], "cell": [[8.060381, 0.0, 0.0], [0.0, 8.060381, 0.0], [0.0, 0.0, 20.782022]], "positions": [[3.363129, 7.574779, 16.046514], [4.702941, 1.897071, 16.633779], [3.353131, 4.062061, 17.332736], [4.702941, 6.311112, 17.971568], [3.361753, 0.503404, 18.544575], [4.702941, 2.714356, 19.220818], [3.361923, 4.938133, 19.845771], [4.702941, 7.210619, 20.449969], [0.672751, 1.372504, 0.322192], [2.017277, 3.589041, 0.957099], [0.672751, 5.844026, 1.53945], [2.016386, 0.028738, 2.212593], [0.672751, 2.211308, 2.881983], [2.01754, 4.550356, 3.464295], [0.672751, 6.701982, 4.018726], [2.014518, 2.671661, 5.107959], [2.018883, 5.431371, 15.494854], [3.369546, 1.383702, 14.41322], [2.016096, 3.533349, 13.879622], [3.362514, 5.886335, 13.272289], [2.013656, 8.065975, 12.594255], [3.357185, 2.262519, 11.942906], [2.015419, 4.506937, 11.353059], [3.359951, 6.727823, 10.710629], [2.016082, 0.893166, 10.064782], [3.35929, 3.167942, 9.452561], [2.014709, 5.392315, 8.806319], [3.359829, 7.611706, 8.171116], [2.015221, 1.800437, 7.580076], [3.36088, 4.048024, 6.919481], [2.016846, 6.232303, 6.244408], [3.359661, 0.515066, 5.665578], [6.042753, 7.574779, 16.046514], [7.383524, 1.892119, 16.620704], [6.052751, 4.062061, 17.332736], [7.392471, 6.315749, 17.972532], [6.044129, 0.503404, 18.544575], [7.386365, 2.705284, 19.189967], [6.043959, 4.938133, 19.845771], [7.390388, 7.206074, 20.462502], [3.359402, 1.368342, 0.320056], [4.702941, 3.590821, 0.969548], [3.356814, 5.841229, 1.549002], [4.702941, 0.026671, 2.199392], [3.358702, 2.207288, 2.88453], [4.702941, 4.546587, 3.456061], [3.361814, 6.707782, 4.018871], [4.702941, 2.672071, 5.107759], [4.702941, 5.406957, 15.503463], [6.036337, 1.383702, 14.41322], [4.702941, 3.5529, 13.829671], [6.043369, 5.886335, 13.272289], [4.702941, 8.072387, 12.605455], [6.048698, 2.262519, 11.942906], [4.702941, 4.512871, 11.33738], [6.045932, 6.727823, 10.710629], [4.702941, 0.893487, 10.071104], [6.046593, 3.167942, 9.452561], [4.702941, 5.391185, 8.80472], [6.046053, 7.611706, 8.171116], [4.702941, 1.79914, 7.581833], [6.045003, 4.048024, 6.919481], [4.702941, 6.232386, 6.242697], [6.046221, 0.515066, 5.665578], [0.672751, 7.584242, 16.055065], [2.022358, 1.892119, 16.620704], [0.672751, 4.054504, 17.309205], [2.013411, 6.315749, 17.972532], [0.672751, 0.48518, 18.55242], [2.019518, 2.705284, 19.189967], [0.672751, 4.927641, 19.840117], [2.015494, 7.206074, 20.462502], [6.04648, 1.368342, 0.320056], [7.388606, 3.589041, 0.957099], [6.049068, 5.841229, 1.549002], [7.389496, 0.028738, 2.212593], [6.047181, 2.207288, 2.88453], [7.388343, 4.550356, 3.464295], [6.044068, 6.707782, 4.018871], [7.391365, 2.671661, 5.107959], [7.386999, 5.431371, 15.494854], [0.672751, 1.379432, 14.412311], [7.389787, 3.533349, 13.879622], [0.672751, 5.878375, 13.269037], [7.392227, 8.065975, 12.594255], [0.672751, 2.260187, 11.943132], [7.390463, 4.506937, 11.353059], [0.672751, 6.733383, 10.725044], [7.3898, 0.893166, 10.064782], [0.672751, 3.168262, 9.455837], [7.391173, 5.392315, 8.806319], [0.672751, 7.608644, 8.170173], [7.390661, 1.800437, 7.580076], [0.672751, 4.048738, 6.924423], [7.389037, 6.232303, 6.244408], [0.672751, 0.511989, 5.665067]]}}, {"cell": "Σ9(221) tilt boundary with one Zn", "site": "in place of one Rh, 0.0 Å from site 2, with like sites only 2.69 Å apart, 10 neighbours at 2.50–2.75 Å and the next at 3.31", "energy_from_the_grain_eV": -0.057, "k_mesh": [4, 4, 2], "energy_eV": -612767.4488692873, "stress_GPa": [[0.422, -0.0, -0.0], [-0.0, -0.5598, -0.0237], [-0.0, -0.0237, -0.7326]], "total_site_moment_bohr_magnetons": 0.0, "start_made_by": "relaxation in the learned potential PET-OMat", "start_angstrom": {"symbols": ["Rh", "Rh", "Rh", "Rh", "Rh", "Rh", "Rh", "Rh", "Rh", "Rh", "Rh", "Rh", "Rh", "Rh", "Rh", "Rh", "Rh", "Rh", "Rh", "Rh", "Rh", "Rh", "Rh", "Rh", "Rh", "Rh", "Rh", "Rh", "Rh", "Rh", "Rh", "Rh", "Rh", "Rh", "Rh", "Rh", "Rh", "Rh", "Rh", "Rh", "Rh", "Rh", "Rh", "Rh", "Rh", "Rh", "Rh", "Rh", "Rh", "Rh", "Rh", "Rh", "Rh", "Rh", "Rh", "Rh", "Rh", "Rh", "Rh", "Rh", "Rh", "Rh", "Rh", "Rh", "Zn", "Rh", "Rh", "Rh", "Rh", "Rh", "Rh", "Rh", "Rh", "Rh", "Rh", "Rh", "Rh", "Rh", "Rh", "Rh", "Rh", "Rh", "Rh", "Rh", "Rh", "Rh", "Rh", "Rh", "Rh", "Rh", "Rh", "Rh", "Rh", "Rh", "Rh", "Rh"], "cell": [[8.060381, 0.0, 0.0], [0.0, 8.060381, 0.0], [0.0, 0.0, 20.782022]], "positions": [[3.359455, 7.572349, 16.043353], [4.702941, 1.848416, 16.640022], [3.358195, 4.046697, 17.314527], [4.702941, 6.27865, 17.964682], [3.355444, 0.476621, 18.552876], [4.702941, 2.696297, 19.194099], [3.361682, 4.923447, 19.854622], [4.702941, 7.200704, 20.451494], [0.672751, 1.371667, 0.336478], [2.016933, 3.585363, 0.963829], [0.672751, 5.833702, 1.548522], [2.017625, 0.020351, 2.20775], [0.672751, 2.205099, 2.876186], [2.01622, 4.549023, 3.472332], [0.672751, 6.706478, 4.018936], [2.015613, 2.668135, 5.107223], [1.989166, 5.413971, 15.503447], [3.355111, 1.410999, 14.413367], [2.020605, 3.567831, 13.830221], [3.35366, 5.903104, 13.29064], [2.012247, 8.08294, 12.607685], [3.362351, 2.266716, 11.933252], [2.019573, 4.521901, 11.338725], [3.358873, 6.740071, 10.716521], [2.014905, 0.898968, 10.066796], [3.360288, 3.174634, 9.45236], [2.016696, 5.397692, 8.803549], [3.35939, 7.613819, 8.169526], [2.016321, 1.804062, 7.58105], [3.360055, 4.050355, 6.920916], [2.016221, 6.232167, 6.242003], [3.359526, 0.513647, 5.666137], [6.046427, 7.572349, 16.043353], [7.379433, 1.867132, 16.639314], [6.047687, 4.046697, 17.314527], [7.392107, 6.291525, 17.980861], [6.050439, 0.476621, 18.552876], [7.390713, 2.700532, 19.198055], [6.0442, 4.923447, 19.854622], [7.392224, 7.205463, 20.456387], [3.359046, 1.364084, 0.321931], [4.702941, 3.59032, 0.947294], [3.359216, 5.834894, 1.551803], [4.702941, 0.021704, 2.203727], [3.362061, 2.204584, 2.88206], [4.702941, 4.545518, 3.467571], [3.360762, 6.705752, 4.019421], [4.702941, 2.669007, 5.107891], [4.702941, 5.415426, 15.504771], [6.050771, 1.410999, 14.413367], [4.702941, 3.560317, 13.845778], [6.052222, 5.903104, 13.29064], [4.702941, 8.082487, 12.601042], [6.043531, 2.266716, 11.933252], [4.702941, 4.523132, 11.34922], [6.04701, 6.740071, 10.716521], [4.702941, 0.897077, 10.064138], [6.045594, 3.174634, 9.45236], [4.702941, 5.39799, 8.806979], [6.046492, 7.613819, 8.169526], [4.702941, 1.803286, 7.580182], [6.045827, 4.050355, 6.920916], [4.702941, 6.233069, 6.244378], [6.046356, 0.513647, 5.666137], [0.672751, 7.594076, 16.0325], [2.026449, 1.867132, 16.639314], [0.672751, 4.055911, 17.322633], [2.013775, 6.291525, 17.980861], [0.672751, 0.480931, 18.559964], [2.015169, 2.700532, 19.198055], [0.672751, 4.925072, 19.846091], [2.013658, 7.205463, 20.456387], [6.046836, 1.364084, 0.321931], [7.388949, 3.585363, 0.963829], [6.046666, 5.834894, 1.551803], [7.388258, 0.020351, 2.20775], [6.043821, 2.204584, 2.88206], [7.389662, 4.549023, 3.472332], [6.04512, 6.705752, 4.019421], [7.39027, 2.668135, 5.107223], [7.416716, 5.413971, 15.503447], [0.672751, 1.435476, 14.424718], [7.385277, 3.567831, 13.830221], [0.672751, 5.887011, 13.255534], [7.393635, 8.08294, 12.607685], [0.672751, 2.27374, 11.939144], [7.386309, 4.521901, 11.338725], [0.672751, 6.741534, 10.711975], [7.390977, 0.898968, 10.066796], [0.672751, 3.174338, 9.452844], [7.389186, 5.397692, 8.803549], [0.672751, 7.614157, 8.168058], [7.389561, 1.804062, 7.58105], [0.672751, 4.04932, 6.92104], [7.389662, 6.232167, 6.242003], [0.672751, 0.513476, 5.666164]]}, "relaxed_by_dft_angstrom": {"symbols": ["Rh", "Rh", "Rh", "Rh", "Rh", "Rh", "Rh", "Rh", "Rh", "Rh", "Rh", "Rh", "Rh", "Rh", "Rh", "Rh", "Rh", "Rh", "Rh", "Rh", "Rh", "Rh", "Rh", "Rh", "Rh", "Rh", "Rh", "Rh", "Rh", "Rh", "Rh", "Rh", "Rh", "Rh", "Rh", "Rh", "Rh", "Rh", "Rh", "Rh", "Rh", "Rh", "Rh", "Rh", "Rh", "Rh", "Rh", "Rh", "Rh", "Rh", "Rh", "Rh", "Rh", "Rh", "Rh", "Rh", "Rh", "Rh", "Rh", "Rh", "Rh", "Rh", "Rh", "Rh", "Zn", "Rh", "Rh", "Rh", "Rh", "Rh", "Rh", "Rh", "Rh", "Rh", "Rh", "Rh", "Rh", "Rh", "Rh", "Rh", "Rh", "Rh", "Rh", "Rh", "Rh", "Rh", "Rh", "Rh", "Rh", "Rh", "Rh", "Rh", "Rh", "Rh", "Rh", "Rh"], "cell": [[8.060381, 0.0, 0.0], [0.0, 8.060381, 0.0], [0.0, 0.0, 20.782022]], "positions": [[3.357977, 7.580771, 16.04936], [4.702941, 1.857904, 16.630539], [3.358173, 4.049665, 17.311004], [4.702941, 6.280314, 17.96243], [3.353087, 0.477438, 18.553101], [4.702941, 2.693427, 19.190362], [3.364291, 4.922299, 19.850736], [4.702941, 7.1998, 20.45049], [0.672751, 1.373197, 0.337162], [2.016557, 3.583585, 0.962279], [0.672751, 5.835131, 1.544223], [2.01794, 0.01963, 2.209159], [0.672751, 2.202067, 2.879765], [2.015259, 4.546544, 3.462147], [0.672751, 6.700932, 4.019709], [2.016555, 2.674918, 5.108199], [1.985104, 5.429805, 15.500504], [3.364251, 1.407367, 14.406505], [2.024416, 3.56077, 13.846158], [3.353628, 5.896537, 13.284704], [2.013025, 8.07882, 12.608486], [3.3634, 2.266965, 11.930359], [2.019617, 4.517723, 11.339581], [3.359335, 6.739289, 10.715104], [2.01235, 0.900874, 10.069323], [3.361351, 3.174296, 9.452771], [2.015894, 5.399528, 8.80415], [3.359202, 7.616681, 8.16881], [2.015804, 1.805376, 7.580852], [3.359966, 4.054854, 6.922165], [2.015357, 6.237879, 6.245916], [3.359918, 0.516919, 5.66078], [6.047905, 7.580771, 16.04936], [7.380892, 1.86492, 16.627838], [6.047709, 4.049665, 17.311004], [7.390726, 6.287663, 17.984443], [6.052795, 0.477438, 18.553101], [7.389753, 2.701886, 19.195107], [6.041591, 4.922299, 19.850736], [7.393165, 7.203974, 20.455873], [3.358708, 1.362573, 0.32036], [4.702941, 3.585466, 0.948249], [3.360349, 5.834985, 1.550193], [4.702941, 0.021872, 2.204922], [3.362609, 2.202608, 2.886197], [4.702941, 4.541928, 3.463345], [3.360091, 6.700583, 4.020378], [4.702941, 2.674864, 5.111646], [4.702941, 5.426292, 15.501124], [6.041631, 1.407367, 14.406505], [4.702941, 3.558822, 13.853038], [6.052254, 5.896537, 13.284704], [4.702941, 8.075946, 12.60073], [6.042483, 2.266965, 11.930359], [4.702941, 4.521291, 11.350668], [6.046547, 6.739289, 10.715104], [4.702941, 0.896537, 10.064871], [6.044531, 3.174296, 9.452771], [4.702941, 5.399337, 8.807217], [6.04668, 7.616681, 8.16881], [4.702941, 1.80345, 7.579574], [6.045916, 4.054854, 6.922165], [4.702941, 6.238065, 6.245518], [6.045964, 0.516919, 5.66078], [0.672751, 7.594446, 16.076874], [2.02499, 1.86492, 16.627838], [0.672751, 4.050224, 17.311189], [2.015156, 6.287663, 17.984443], [0.672751, 0.485841, 18.561232], [2.01613, 2.701886, 19.195107], [0.672751, 4.922381, 19.844485], [2.012717, 7.203974, 20.455873], [6.047174, 1.362573, 0.32036], [7.389325, 3.583585, 0.962279], [6.045533, 5.834985, 1.550193], [7.387942, 0.01963, 2.209159], [6.043273, 2.202608, 2.886197], [7.390623, 4.546544, 3.462147], [6.045791, 6.700583, 4.020378], [7.389327, 2.674918, 5.108199], [7.420778, 5.429805, 15.500504], [0.672751, 1.4146, 14.426855], [7.381467, 3.56077, 13.846158], [0.672751, 5.877636, 13.252615], [7.392857, 8.07882, 12.608486], [0.672751, 2.276377, 11.952528], [7.386266, 4.517723, 11.339581], [0.672751, 6.738827, 10.71391], [7.393533, 0.900874, 10.069323], [0.672751, 3.173435, 9.454777], [7.389988, 5.399528, 8.80415], [0.672751, 7.617044, 8.170686], [7.390078, 1.805376, 7.580852], [0.672751, 4.053413, 6.921074], [7.390526, 6.237879, 6.245916], [0.672751, 0.51673, 5.662241]]}}, {"cell": "Σ9(221) tilt boundary with one Zn", "site": "in place of one Rh, 0.1 Å from site 4, with like sites only 2.69 Å apart, 11 neighbours at 2.62–2.73 Å and the next at 3.69", "energy_from_the_grain_eV": -0.023, "k_mesh": [4, 4, 2], "energy_eV": -612767.4152049163, "stress_GPa": [[0.217, -0.0, -0.0], [-0.0, -0.4958, -0.0687], [-0.0, -0.0687, -0.6017]], "total_site_moment_bohr_magnetons": 0.0, "start_made_by": "relaxation in the learned potential PET-OMat", "start_angstrom": {"symbols": ["Rh", "Rh", "Rh", "Rh", "Rh", "Rh", "Rh", "Rh", "Rh", "Rh", "Rh", "Rh", "Rh", "Rh", "Rh", "Rh", "Rh", "Rh", "Rh", "Rh", "Rh", "Rh", "Rh", "Rh", "Rh", "Rh", "Rh", "Rh", "Rh", "Rh", "Rh", "Rh", "Rh", "Rh", "Rh", "Rh", "Rh", "Rh", "Rh", "Rh", "Rh", "Rh", "Rh", "Rh", "Rh", "Rh", "Rh", "Rh", "Rh", "Rh", "Rh", "Rh", "Rh", "Rh", "Rh", "Rh", "Rh", "Rh", "Rh", "Rh", "Rh", "Rh", "Rh", "Rh", "Rh", "Rh", "Zn", "Rh", "Rh", "Rh", "Rh", "Rh", "Rh", "Rh", "Rh", "Rh", "Rh", "Rh", "Rh", "Rh", "Rh", "Rh", "Rh", "Rh", "Rh", "Rh", "Rh", "Rh", "Rh", "Rh", "Rh", "Rh", "Rh", "Rh", "Rh", "Rh"], "cell": [[8.060381, 0.0, 0.0], [0.0, 8.060381, 0.0], [0.0, 0.0, 20.782022]], "positions": [[3.362381, 7.595222, 16.067862], [4.702941, 1.886062, 16.627604], [3.371562, 4.063138, 17.307654], [4.702941, 6.302931, 17.97552], [3.359727, 0.499535, 18.566094], [4.702941, 2.702312, 19.188317], [3.355317, 4.933147, 19.840133], [4.702941, 7.209759, 20.45474], [0.672751, 1.376967, 0.320464], [2.014234, 3.595545, 0.956944], [0.672751, 5.845545, 1.560876], [2.016851, 0.033647, 2.210297], [0.672751, 2.217694, 2.878607], [2.018156, 4.552525, 3.475738], [0.672751, 6.70976, 4.014814], [2.015536, 2.665258, 5.108387], [2.01522, 5.458754, 15.486779], [3.361803, 1.386231, 14.408453], [2.014403, 3.543348, 13.871645], [3.357252, 5.874705, 13.258917], [2.016265, 8.068538, 12.597529], [3.359614, 2.257963, 11.942859], [2.014955, 4.501361, 11.347226], [3.359544, 6.724943, 10.712569], [2.016151, 0.888713, 10.066361], [3.360139, 3.163547, 9.4558], [2.015874, 5.386318, 8.804229], [3.35957, 7.60494, 8.169697], [2.016155, 1.794783, 7.58124], [3.35964, 4.042319, 6.922672], [2.016257, 6.225631, 6.240655], [3.359902, 0.510939, 5.666222], [6.043501, 7.595222, 16.067862], [7.387065, 1.851285, 16.642056], [6.03432, 4.063138, 17.307654], [7.390907, 6.304393, 17.978251], [6.046155, 0.499535, 18.566094], [7.391531, 2.726551, 19.19434], [6.050566, 4.933147, 19.840133], [7.391878, 7.21383, 20.459083], [3.356934, 1.378975, 0.323803], [4.702941, 3.593359, 0.956455], [3.358505, 5.839819, 1.548097], [4.702941, 0.035764, 2.189018], [3.359553, 2.214471, 2.884284], [4.702941, 4.552981, 3.469292], [3.362531, 6.712819, 4.015194], [4.702941, 2.667036, 5.108152], [4.702941, 5.459855, 15.495545], [6.044079, 1.386231, 14.408453], [4.702941, 3.551648, 13.873273], [6.048631, 5.874705, 13.258917], [4.702941, 8.067581, 12.594796], [6.046268, 2.257963, 11.942859], [4.702941, 4.505721, 11.351696], [6.046338, 6.724943, 10.712569], [4.702941, 0.888885, 10.065953], [6.045744, 3.163547, 9.4558], [4.702941, 5.386417, 8.804554], [6.046312, 7.60494, 8.169697], [4.702941, 1.795512, 7.58179], [6.046243, 4.042319, 6.922672], [4.702941, 6.225233, 6.240385], [6.045981, 0.510939, 5.666222], [0.672751, 7.586963, 16.073748], [2.018817, 1.851285, 16.642056], [0.672751, 4.041925, 17.249515], [2.014975, 6.304393, 17.978251], [0.672751, 0.505892, 18.564803], [2.014351, 2.726551, 19.19434], [0.672751, 4.940865, 19.846804], [2.014005, 7.21383, 20.459083], [6.048948, 1.378975, 0.323803], [7.391648, 3.595545, 0.956944], [6.047378, 5.839819, 1.548097], [7.389031, 0.033647, 2.210297], [6.046329, 2.214471, 2.884284], [7.387726, 4.552525, 3.475738], [6.043352, 6.712819, 4.015194], [7.390347, 2.665258, 5.108387], [7.390662, 5.458754, 15.486779], [0.672751, 1.381216, 14.414159], [7.391479, 3.543348, 13.871645], [0.672751, 5.879234, 13.264479], [7.389618, 8.068538, 12.597529], [0.672751, 2.256821, 11.945153], [7.390927, 4.501361, 11.347226], [0.672751, 6.724671, 10.711934], [7.389731, 0.888713, 10.066361], [0.672751, 3.162235, 9.455047], [7.390008, 5.386318, 8.804229], [0.672751, 7.60459, 8.170143], [7.389727, 1.794783, 7.58124], [0.672751, 4.041944, 6.922505], [7.389626, 6.225631, 6.240655], [0.672751, 0.509283, 5.666838]]}, "relaxed_by_dft_angstrom": {"symbols": ["Rh", "Rh", "Rh", "Rh", "Rh", "Rh", "Rh", "Rh", "Rh", "Rh", "Rh", "Rh", "Rh", "Rh", "Rh", "Rh", "Rh", "Rh", "Rh", "Rh", "Rh", "Rh", "Rh", "Rh", "Rh", "Rh", "Rh", "Rh", "Rh", "Rh", "Rh", "Rh", "Rh", "Rh", "Rh", "Rh", "Rh", "Rh", "Rh", "Rh", "Rh", "Rh", "Rh", "Rh", "Rh", "Rh", "Rh", "Rh", "Rh", "Rh", "Rh", "Rh", "Rh", "Rh", "Rh", "Rh", "Rh", "Rh", "Rh", "Rh", "Rh", "Rh", "Rh", "Rh", "Rh", "Rh", "Zn", "Rh", "Rh", "Rh", "Rh", "Rh", "Rh", "Rh", "Rh", "Rh", "Rh", "Rh", "Rh", "Rh", "Rh", "Rh", "Rh", "Rh", "Rh", "Rh", "Rh", "Rh", "Rh", "Rh", "Rh", "Rh", "Rh", "Rh", "Rh", "Rh"], "cell": [[8.060381, 0.0, 0.0], [0.0, 8.060381, 0.0], [0.0, 0.0, 20.782022]], "positions": [[3.363475, 7.590405, 16.063624], [4.702941, 1.885527, 16.624798], [3.372631, 4.060412, 17.313734], [4.702941, 6.301854, 17.969375], [3.361278, 0.498337, 18.564076], [4.702941, 2.694605, 19.185879], [3.355352, 4.932206, 19.837374], [4.702941, 7.206497, 20.454706], [0.672751, 1.374917, 0.321994], [2.012224, 3.59557, 0.954608], [0.672751, 5.846147, 1.56797], [2.016577, 0.034677, 2.211198], [0.672751, 2.224641, 2.876394], [2.019125, 4.553151, 3.475946], [0.672751, 6.71206, 4.015044], [2.015575, 2.665508, 5.109295], [2.009114, 5.443636, 15.494981], [3.360229, 1.393596, 14.410006], [2.015951, 3.546556, 13.859948], [3.354769, 5.878501, 13.268368], [2.017103, 8.07055, 12.600305], [3.361418, 2.256648, 11.939519], [2.015229, 4.504026, 11.34807], [3.358723, 6.726225, 10.716518], [2.016591, 0.888492, 10.066007], [3.360535, 3.165064, 9.455835], [2.016397, 5.3869, 8.805373], [3.358646, 7.604461, 8.169767], [2.015729, 1.794569, 7.582289], [3.3591, 4.043584, 6.923824], [2.016904, 6.223404, 6.237337], [3.359894, 0.512088, 5.666915], [6.042407, 7.590405, 16.063624], [7.394718, 1.852375, 16.638958], [6.033251, 4.060412, 17.313734], [7.391287, 6.305176, 17.975352], [6.044605, 0.498337, 18.564076], [7.394563, 2.726402, 19.187373], [6.05053, 4.932206, 19.837374], [7.393296, 7.212418, 20.457236], [3.358026, 1.375507, 0.324965], [4.702941, 3.593301, 0.954464], [3.358309, 5.838936, 1.546874], [4.702941, 0.038042, 2.191405], [3.35823, 2.217819, 2.883761], [4.702941, 4.553199, 3.467594], [3.364831, 6.71425, 4.014161], [4.702941, 2.670202, 5.109581], [4.702941, 5.447201, 15.499525], [6.045653, 1.393596, 14.410006], [4.702941, 3.549017, 13.867353], [6.051114, 5.878501, 13.268368], [4.702941, 8.066781, 12.600637], [6.044465, 2.256648, 11.939519], [4.702941, 4.510052, 11.355046], [6.04716, 6.726225, 10.716518], [4.702941, 0.886176, 10.065089], [6.045348, 3.165064, 9.455835], [4.702941, 5.387245, 8.807102], [6.047236, 7.604461, 8.169767], [4.702941, 1.795835, 7.583015], [6.046782, 4.043584, 6.923824], [4.702941, 6.2249, 6.240622], [6.045988, 0.512088, 5.666915], [0.672751, 7.580797, 16.057937], [2.011164, 1.852375, 16.638958], [0.672751, 4.041793, 17.264293], [2.014595, 6.305176, 17.975352], [0.672751, 0.506112, 18.560945], [2.01132, 2.726402, 19.187373], [0.672751, 4.943704, 19.844372], [2.012586, 7.212418, 20.457236], [6.047856, 1.375507, 0.324965], [7.393659, 3.59557, 0.954608], [6.047574, 5.838936, 1.546874], [7.389306, 0.034677, 2.211198], [6.047652, 2.217819, 2.883761], [7.386757, 4.553151, 3.475946], [6.041051, 6.71425, 4.014161], [7.390308, 2.665508, 5.109295], [7.396769, 5.443636, 15.494981], [0.672751, 1.392012, 14.412979], [7.389931, 3.546556, 13.859948], [0.672751, 5.88817, 13.275816], [7.388779, 8.07055, 12.600305], [0.672751, 2.255411, 11.943327], [7.390654, 4.504026, 11.34807], [0.672751, 6.725073, 10.714823], [7.389292, 0.888492, 10.066007], [0.672751, 3.162848, 9.455494], [7.389486, 5.3869, 8.805373], [0.672751, 7.603178, 8.172567], [7.390154, 1.794569, 7.582289], [0.672751, 4.043343, 6.922769], [7.388978, 6.223404, 6.237337], [0.672751, 0.509511, 5.669007]]}}, {"cell": "clean Σ5(100) twist boundary", "k_mesh": [4, 4, 2], "energy_eV": -641516.1895458375, "stress_GPa": [[0.8023, 0.0, -0.0], [0.0, 0.8023, -0.0], [-0.0, -0.0, -0.1472]], "total_site_moment_bohr_magnetons": 0.0, "start_made_by": "relaxation in the learned potential PET-OMat", "start_angstrom": {"symbols": ["Rh", "Rh", "Rh", "Rh", "Rh", "Rh", "Rh", "Rh", "Rh", "Rh", "Rh", "Rh", "Rh", "Rh", "Rh", "Rh", "Rh", "Rh", "Rh", "Rh", "Rh", "Rh", "Rh", "Rh", "Rh", "Rh", "Rh", "Rh", "Rh", "Rh", "Rh", "Rh", "Rh", "Rh", "Rh", "Rh", "Rh", "Rh", "Rh", "Rh", "Rh", "Rh", "Rh", "Rh", "Rh", "Rh", "Rh", "Rh", "Rh", "Rh", "Rh", "Rh", "Rh", "Rh", "Rh", "Rh", "Rh", "Rh", "Rh", "Rh", "Rh", "Rh", "Rh", "Rh", "Rh", "Rh", "Rh", "Rh", "Rh", "Rh", "Rh", "Rh", "Rh", "Rh", "Rh", "Rh", "Rh", "Rh", "Rh", "Rh", "Rh", "Rh", "Rh", "Rh", "Rh", "Rh", "Rh", "Rh", "Rh", "Rh", "Rh", "Rh", "Rh", "Rh", "Rh", "Rh", "Rh", "Rh", "Rh", "Rh"], "cell": [[8.060381, -2.686794, 0.0], [2.686794, 8.060381, 0.0], [0.0, 0.0, 19.503282]], "positions": [[8.083359, 2.701958, 15.791338], [2.668111, 2.695696, 15.791338], [2.692072, 5.36479, 15.791338], [8.062528, -2.67476, 15.519738], [8.059397, 0.032864, 15.791338], [9.422802, 4.045449, 17.599945], [4.035563, 4.025347, 17.599945], [6.715907, 1.372307, 17.599945], [1.328668, 1.352205, 17.599945], [1.345544, 4.042224, 17.627482], [0.002148, 0.012033, 0.010569], [8.048191, 0.004111, 0.010569], [8.054606, 2.713164, 0.010569], [2.696864, 2.68449, 0.010569], [2.703279, 5.393543, 0.010569], [1.328668, 1.352205, 1.924476], [1.345544, 4.042224, 1.896938], [9.422802, 4.045449, 1.924476], [4.035563, 4.025347, 1.924476], [6.715907, 1.372307, 1.924476], [2.668111, 2.695696, 3.733082], [2.692072, 5.36479, 3.733082], [5.375735, 2.698827, 4.004682], [8.059397, 0.032864, 3.733082], [8.083359, 2.701958, 3.733082], [2.972624, 6.206444, 13.484723], [7.778846, -0.80879, 13.484723], [7.241705, 2.98251, 13.484723], [9.405925, 1.35543, 13.756323], [3.509765, 2.415144, 13.484723], [7.537876, 1.098317, 11.676117], [1.602657, 2.174174, 11.676117], [9.148812, 3.22348, 11.676117], [3.213594, 4.299337, 11.676117], [5.375735, 2.698827, 11.64858], [9.405925, 1.35543, 9.76221], [3.480039, 2.423431, 9.76221], [2.964337, 6.176718, 9.76221], [7.787133, -0.779064, 9.76221], [7.271431, 2.974223, 9.76221], [3.213594, 4.299337, 7.848304], [8.062528, -2.67476, 7.875841], [7.537876, 1.098317, 7.848304], [1.602657, 2.174174, 7.848304], [9.148812, 3.22348, 7.848304], [7.778846, -0.80879, 6.039697], [7.241705, 2.98251, 6.039697], [9.405925, 1.35543, 5.768097], [3.509765, 2.415144, 6.039697], [2.972624, 6.206444, 6.039697], [2.709772, 0.015165, 15.791338], [8.041698, 5.382489, 15.791338], [5.378866, -0.008797, 15.791338], [5.375735, 2.698827, 15.519738], [5.372603, 5.406451, 15.791338], [4.049214, 1.358655, 17.599945], [6.722357, -1.34824, 17.599945], [4.029113, 6.745894, 17.599945], [6.702255, 4.038999, 17.599945], [4.032338, -1.331364, 17.627482], [5.375735, 2.698827, 0.010569], [5.361397, 5.377698, 0.010569], [2.681018, 0.026371, 0.010569], [8.070451, 5.371283, 0.010569], [5.390072, 0.019956, 0.010569], [6.702255, 4.038999, 1.924476], [4.032338, -1.331364, 1.896938], [4.049214, 1.358655, 1.924476], [6.722357, -1.34824, 1.924476], [4.029113, 6.745894, 1.924476], [8.041698, 5.382489, 3.733082], [5.378866, -0.008797, 3.733082], [8.062528, -2.67476, 4.004682], [5.372603, 5.406451, 3.733082], [2.709772, 0.015165, 3.733082], [5.659418, 0.832857, 13.484723], [5.092052, 4.564797, 13.484723], [1.868117, 0.295716, 13.484723], [4.032338, -1.331364, 13.756323], [8.883352, 5.101938, 13.484723], [4.851082, 6.471904, 11.676117], [6.976245, 4.860968, 11.676117], [3.775225, 0.536686, 11.676117], [5.900388, -1.07425, 11.676117], [8.062528, -2.67476, 11.64858], [4.032338, -1.331364, 9.76221], [8.853626, 5.110225, 9.76221], [5.65113, 0.803131, 9.76221], [5.100339, 4.594523, 9.76221], [1.897844, 0.287429, 9.76221], [5.900388, -1.07425, 7.848304], [5.375735, 2.698827, 7.875841], [4.851082, 6.471904, 7.848304], [6.976245, 4.860968, 7.848304], [3.775225, 0.536686, 7.848304], [5.092052, 4.564797, 6.039697], [1.868117, 0.295716, 6.039697], [4.032338, -1.331364, 5.768097], [8.883352, 5.101938, 6.039697], [5.659418, 0.832857, 6.039697]]}, "relaxed_by_dft_angstrom": {"symbols": ["Rh", "Rh", "Rh", "Rh", "Rh", "Rh", "Rh", "Rh", "Rh", "Rh", "Rh", "Rh", "Rh", "Rh", "Rh", "Rh", "Rh", "Rh", "Rh", "Rh", "Rh", "Rh", "Rh", "Rh", "Rh", "Rh", "Rh", "Rh", "Rh", "Rh", "Rh", "Rh", "Rh", "Rh", "Rh", "Rh", "Rh", "Rh", "Rh", "Rh", "Rh", "Rh", "Rh", "Rh", "Rh", "Rh", "Rh", "Rh", "Rh", "Rh", "Rh", "Rh", "Rh", "Rh", "Rh", "Rh", "Rh", "Rh", "Rh", "Rh", "Rh", "Rh", "Rh", "Rh", "Rh", "Rh", "Rh", "Rh", "Rh", "Rh", "Rh", "Rh", "Rh", "Rh", "Rh", "Rh", "Rh", "Rh", "Rh", "Rh", "Rh", "Rh", "Rh", "Rh", "Rh", "Rh", "Rh", "Rh", "Rh", "Rh", "Rh", "Rh", "Rh", "Rh", "Rh", "Rh", "Rh", "Rh", "Rh", "Rh"], "cell": [[8.060381, -2.686794, 0.0], [2.686794, 8.060381, 0.0], [0.0, 0.0, 19.503282]], "positions": [[8.09272, 2.694908, 15.78222], [2.65875, 2.702746, 15.78222], [2.685023, 5.35543, 15.78222], [8.062528, -2.674761, 15.528626], [8.066447, 0.042224, 15.78222], [9.417969, 4.045945, 17.601695], [4.03606, 4.030181, 17.601695], [6.71541, 1.367473, 17.601695], [1.333501, 1.351709, 17.601695], [1.345544, 4.042224, 17.639641], [0.002147, 0.012033, 0.010569], [8.04953, 7.3e-05, 0.010569], [8.050569, 2.711825, 0.010569], [2.700901, 2.685829, 0.010569], [2.701939, 5.397581, 0.010569], [1.333501, 1.351709, 1.922726], [1.345544, 4.042224, 1.884779], [9.417969, 4.045945, 1.922726], [4.03606, 4.030181, 1.922726], [6.71541, 1.367473, 1.922726], [2.65875, 2.702746, 3.7422], [2.685023, 5.35543, 3.7422], [5.375735, 2.698827, 3.995795], [8.066447, 0.042224, 3.7422], [8.09272, 2.694908, 3.7422], [2.9726, 6.218163, 13.493841], [7.778869, -0.820509, 13.493841], [7.229986, 2.982486, 13.493841], [9.405925, 1.35543, 13.747436], [3.521483, 2.415168, 13.493841], [7.535373, 1.094152, 11.674367], [1.606822, 2.171672, 11.674367], [9.144648, 3.225982, 11.674367], [3.216097, 4.303502, 11.674367], [5.375735, 2.698827, 11.63642], [9.405925, 1.35543, 9.76221], [3.477612, 2.426925, 9.76221], [2.960843, 6.174292, 9.76221], [7.790626, -0.776638, 9.76221], [7.273857, 2.970729, 9.76221], [3.216097, 4.303502, 7.850054], [8.062528, -2.674761, 7.888], [7.535373, 1.094152, 7.850054], [1.606822, 2.171672, 7.850054], [9.144648, 3.225982, 7.850054], [7.778869, -0.820509, 6.030579], [7.229986, 2.982486, 6.030579], [9.405925, 1.35543, 5.776985], [3.521483, 2.415168, 6.030579], [2.9726, 6.218163, 6.030579], [2.719132, 0.008115, 15.78222], [8.032337, 5.389539, 15.78222], [5.371816, -0.018158, 15.78222], [5.375735, 2.698827, 15.528626], [5.379654, 5.415812, 15.78222], [4.044381, 1.359152, 17.601695], [6.722853, -1.343407, 17.601695], [4.028616, 6.741061, 17.601695], [6.707088, 4.038502, 17.601695], [4.032338, -1.331364, 17.639641], [5.375735, 2.698827, 0.010569], [5.362737, 5.373661, 0.010569], [2.676981, 0.025032, 0.010569], [8.074489, 5.372622, 0.010569], [5.388733, 0.023993, 0.010569], [6.707088, 4.038502, 1.922726], [4.032338, -1.331364, 1.884779], [4.044381, 1.359152, 1.922726], [6.722853, -1.343407, 1.922726], [4.028616, 6.741061, 1.922726], [8.032337, 5.389539, 3.7422], [5.371816, -0.018158, 3.7422], [8.062528, -2.674761, 3.995795], [5.379654, 5.415812, 3.7422], [2.719132, 0.008115, 3.7422], [5.659394, 0.844576, 13.493841], [5.092076, 4.553078, 13.493841], [1.856399, 0.295693, 13.493841], [4.032338, -1.331364, 13.747436], [8.895071, 5.101961, 13.493841], [4.84858, 6.46774, 11.674367], [6.98041, 4.858465, 11.674367], [3.77106, 0.539189, 11.674367], [5.90289, -1.070086, 11.674367], [8.062528, -2.674761, 11.63642], [4.032338, -1.331364, 9.76221], [8.8512, 5.113719, 9.76221], [5.647637, 0.800705, 9.76221], [5.103833, 4.596949, 9.76221], [1.90027, 0.283935, 9.76221], [5.90289, -1.070086, 7.850054], [5.375735, 2.698827, 7.888], [4.84858, 6.46774, 7.850054], [6.98041, 4.858465, 7.850054], [3.77106, 0.539189, 7.850054], [5.092076, 4.553078, 6.030579], [1.856399, 0.295693, 6.030579], [4.032338, -1.331364, 5.776985], [8.895071, 5.101961, 6.030579], [5.659394, 0.844576, 6.030579]]}}, {"cell": "Σ5(100) twist boundary with one Zn", "site": "in place of one Rh, 0.0 Å from site 1, with like sites only 2.46 Å apart, 10 neighbours at 2.46–2.76 Å and the next at 3.43", "energy_from_the_grain_eV": -0.219, "k_mesh": [4, 4, 2], "energy_eV": -638427.4094606, "stress_GPa": [[0.7782, 0.0225, -0.0084], [0.0225, 0.9218, -0.1531], [-0.0084, -0.1531, 0.0112]], "total_site_moment_bohr_magnetons": 0.0, "start_made_by": "relaxation in the learned potential PET-OMat", "start_angstrom": {"symbols": ["Rh", "Rh", "Rh", "Rh", "Rh", "Rh", "Rh", "Rh", "Rh", "Rh", "Rh", "Rh", "Rh", "Rh", "Rh", "Rh", "Rh", "Rh", "Rh", "Rh", "Rh", "Rh", "Rh", "Rh", "Rh", "Rh", "Rh", "Rh", "Rh", "Rh", "Rh", "Rh", "Rh", "Rh", "Rh", "Rh", "Rh", "Rh", "Rh", "Rh", "Rh", "Rh", "Rh", "Rh", "Rh", "Rh", "Rh", "Rh", "Rh", "Rh", "Rh", "Rh", "Rh", "Rh", "Rh", "Rh", "Rh", "Rh", "Rh", "Rh", "Rh", "Rh", "Rh", "Rh", "Rh", "Rh", "Rh", "Rh", "Rh", "Rh", "Rh", "Rh", "Rh", "Rh", "Zn", "Rh", "Rh", "Rh", "Rh", "Rh", "Rh", "Rh", "Rh", "Rh", "Rh", "Rh", "Rh", "Rh", "Rh", "Rh", "Rh", "Rh", "Rh", "Rh", "Rh", "Rh", "Rh", "Rh", "Rh", "Rh"], "cell": [[8.060381, -2.686794, 0.0], [2.686794, 8.060381, 0.0], [0.0, 0.0, 19.503282]], "positions": [[8.09887, 2.687264, 15.78635], [2.664771, 2.696446, 15.787567], [2.692233, 5.352004, 15.783526], [8.065616, -2.676949, 15.534691], [8.075206, 0.036003, 15.791067], [9.418693, 4.04572, 17.608845], [4.04373, 4.024836, 17.602652], [6.729751, 1.352642, 17.612606], [1.342235, 1.345143, 17.608741], [1.361795, 4.040797, 17.64825], [0.013227, 0.003108, 0.016079], [8.055879, -0.006662, 0.016111], [8.058077, 2.707125, 0.012533], [2.710756, 2.672658, 0.017266], [2.703164, 5.38493, 0.008096], [1.348121, 1.339206, 1.925912], [1.359907, 4.038003, 1.882743], [9.425053, 4.042725, 1.926441], [4.039442, 4.021208, 1.932273], [6.723346, 1.355361, 1.923245], [2.650227, 2.706217, 3.760138], [2.693675, 5.35176, 3.745109], [5.374183, 2.68616, 3.991293], [8.085269, 0.034398, 3.734996], [8.097622, 2.685535, 3.743318], [2.96544, 6.230304, 13.497089], [7.772792, -0.808891, 13.49827], [7.224662, 2.995828, 13.501959], [9.401732, 1.364684, 13.753183], [3.516397, 2.427857, 13.495352], [7.52825, 1.107796, 11.678692], [1.600728, 2.184335, 11.679291], [9.138451, 3.23877, 11.679165], [3.208743, 4.315899, 11.678858], [5.370521, 2.713316, 11.640436], [9.3986, 1.368374, 9.764951], [3.471163, 2.440511, 9.766155], [2.954864, 6.187351, 9.767543], [7.784031, -0.760162, 9.767897], [7.268807, 2.985882, 9.76506], [3.210008, 4.319727, 7.853041], [8.050765, -2.658888, 7.900048], [7.52552, 1.108263, 7.851337], [1.59894, 2.190195, 7.855131], [9.140484, 3.238016, 7.852334], [7.768285, -0.81312, 6.02723], [7.222333, 2.997607, 6.029224], [9.39494, 1.37089, 5.791647], [3.519015, 2.429158, 6.03805], [2.973154, 6.238482, 6.02726], [2.725968, 0.002214, 15.7851], [8.036582, 5.383672, 15.788133], [5.38027, -0.022865, 15.784823], [5.379841, 2.69469, 15.534108], [5.387164, 5.410558, 15.788985], [4.052246, 1.352339, 17.606815], [6.729949, -1.349501, 17.603969], [4.034973, 6.735584, 17.606952], [6.70748, 4.02511, 17.609619], [4.039314, -1.337829, 17.645823], [5.386795, 2.697681, 0.010603], [5.365869, 5.372218, 0.019534], [2.684459, 0.016832, 0.027603], [8.084719, 5.364936, 0.014697], [5.392723, 0.017979, 0.01869], [6.707609, 4.030537, 1.925667], [4.042451, -1.336567, 1.88326], [4.05748, 1.352602, 1.926179], [6.732841, -1.354797, 1.929457], [4.035318, 6.735747, 1.931966], [8.032508, 5.383417, 3.74983], [5.407395, -0.031598, 3.7562], [8.058843, -2.690147, 3.980878], [5.397384, 5.397453, 3.743023], [2.765027, -4.2e-05, 3.781592], [5.652669, 0.856332, 13.497836], [5.084542, 4.565138, 13.498335], [1.851441, 0.3083, 13.501203], [4.029115, -1.32315, 13.752418], [8.889832, 5.114917, 13.495619], [4.842546, 6.479977, 11.679232], [6.975844, 4.870603, 11.678615], [3.765391, 0.552159, 11.67826], [5.896164, -1.057787, 11.678612], [8.057504, -2.660673, 11.641195], [4.025509, -1.316362, 9.766615], [8.849553, 5.127391, 9.763795], [5.641011, 0.817069, 9.766819], [5.097336, 4.612095, 9.767316], [1.894484, 0.297092, 9.766202], [5.896675, -1.053845, 7.854856], [5.36916, 2.714883, 7.891341], [4.843141, 6.485991, 7.849128], [6.975892, 4.870853, 7.858218], [3.761402, 0.552382, 7.847583], [5.090636, 4.572423, 6.039736], [1.831266, 0.322751, 6.032429], [4.013848, -1.314125, 5.782538], [8.888477, 5.114246, 6.042007], [5.643873, 0.857358, 6.036376]]}, "relaxed_by_dft_angstrom": {"symbols": ["Rh", "Rh", "Rh", "Rh", "Rh", "Rh", "Rh", "Rh", "Rh", "Rh", "Rh", "Rh", "Rh", "Rh", "Rh", "Rh", "Rh", "Rh", "Rh", "Rh", "Rh", "Rh", "Rh", "Rh", "Rh", "Rh", "Rh", "Rh", "Rh", "Rh", "Rh", "Rh", "Rh", "Rh", "Rh", "Rh", "Rh", "Rh", "Rh", "Rh", "Rh", "Rh", "Rh", "Rh", "Rh", "Rh", "Rh", "Rh", "Rh", "Rh", "Rh", "Rh", "Rh", "Rh", "Rh", "Rh", "Rh", "Rh", "Rh", "Rh", "Rh", "Rh", "Rh", "Rh", "Rh", "Rh", "Rh", "Rh", "Rh", "Rh", "Rh", "Rh", "Rh", "Rh", "Zn", "Rh", "Rh", "Rh", "Rh", "Rh", "Rh", "Rh", "Rh", "Rh", "Rh", "Rh", "Rh", "Rh", "Rh", "Rh", "Rh", "Rh", "Rh", "Rh", "Rh", "Rh", "Rh", "Rh", "Rh", "Rh"], "cell": [[8.060381, -2.686794, 0.0], [2.686794, 8.060381, 0.0], [0.0, 0.0, 19.503282]], "positions": [[8.096609, 2.685907, 15.787575], [2.666207, 2.694452, 15.788848], [2.691191, 5.350608, 15.781876], [8.06569, -2.675378, 15.54061], [8.073985, 0.034319, 15.793498], [9.418417, 4.042332, 17.609464], [4.042552, 4.022578, 17.603085], [6.727449, 1.354751, 17.613726], [1.339997, 1.344275, 17.610986], [1.36028, 4.03929, 17.648974], [0.011575, 0.000419, 0.01882], [8.050518, -0.005945, 0.017435], [8.05741, 2.706497, 0.013361], [2.707956, 2.669827, 0.017856], [2.701657, 5.379475, 0.009117], [1.345294, 1.337205, 1.925291], [1.360209, 4.034661, 1.887184], [9.427582, 4.040784, 1.927311], [4.035742, 4.01554, 1.937914], [6.720625, 1.355127, 1.927503], [2.648309, 2.692421, 3.765179], [2.691624, 5.352898, 3.747571], [5.371799, 2.676, 3.986977], [8.086639, 0.027938, 3.734216], [8.097431, 2.682743, 3.743046], [2.965623, 6.231145, 13.49812], [7.772075, -0.805224, 13.49911], [7.227663, 2.99729, 13.501604], [9.400446, 1.365353, 13.749129], [3.515721, 2.43109, 13.495514], [7.52948, 1.109974, 11.67861], [1.600792, 2.185537, 11.678887], [9.140227, 3.241317, 11.677764], [3.209598, 4.317374, 11.677262], [5.37025, 2.716177, 11.641115], [9.398839, 1.369697, 9.762568], [3.469995, 2.441303, 9.767361], [2.956265, 6.191661, 9.766634], [7.783991, -0.760276, 9.764627], [7.271043, 2.987113, 9.764022], [3.213193, 4.323049, 7.85729], [8.052404, -2.655182, 7.887035], [7.526909, 1.112921, 7.852659], [1.598019, 2.190371, 7.851229], [9.143565, 3.241731, 7.849935], [7.760728, -0.802494, 6.027285], [7.223925, 2.999857, 6.027306], [9.398151, 1.368231, 5.798607], [3.519929, 2.435583, 6.045139], [2.976143, 6.233413, 6.028606], [2.723149, 0.001235, 15.788327], [8.03802, 5.382485, 15.788341], [5.382229, -0.022109, 15.786994], [5.381499, 2.69461, 15.534674], [5.387735, 5.406312, 15.790672], [4.052164, 1.351257, 17.609045], [6.728401, -1.349985, 17.607138], [4.033144, 6.732726, 17.608009], [6.707929, 4.024752, 17.61169], [4.038957, -1.339168, 17.644606], [5.384974, 2.698414, 0.014693], [5.365854, 5.371045, 0.020387], [2.68385, 0.014015, 0.023464], [8.08529, 5.363681, 0.015151], [5.389603, 0.016488, 0.022701], [6.704713, 4.030167, 1.926816], [4.037293, -1.340506, 1.889414], [4.058284, 1.34816, 1.926462], [6.72925, -1.35819, 1.930543], [4.033461, 6.731887, 1.932191], [8.028959, 5.37764, 3.750877], [5.410351, -0.032869, 3.759286], [8.067124, -2.692189, 3.97736], [5.393793, 5.394179, 3.745712], [2.756297, -0.00404, 3.754657], [5.651915, 0.856896, 13.498204], [5.086148, 4.569202, 13.497392], [1.854261, 0.310089, 13.502744], [4.029356, -1.321698, 13.749202], [8.890781, 5.115743, 13.496139], [4.842557, 6.48115, 11.678781], [6.976981, 4.872858, 11.677409], [3.765012, 0.553735, 11.677832], [5.896953, -1.055801, 11.678856], [8.058863, -2.657627, 11.643306], [4.02657, -1.314115, 9.764184], [8.848298, 5.12892, 9.764572], [5.64285, 0.818241, 9.767459], [5.099048, 4.614339, 9.765459], [1.893411, 0.297949, 9.763125], [5.895528, -1.054638, 7.852043], [5.368645, 2.717076, 7.893715], [4.847141, 6.494445, 7.844045], [6.976188, 4.873569, 7.85537], [3.763675, 0.553773, 7.849546], [5.094962, 4.573502, 6.043847], [1.846835, 0.327137, 6.020176], [4.015196, -1.306673, 5.775127], [8.894457, 5.117925, 6.038121], [5.642318, 0.862338, 6.038128]]}}, {"cell": "Σ5(100) twist boundary with one Zn", "site": "in place of one Rh, 0.0 Å from site 2, 12 neighbours at 2.74–2.79 Å and the next at 3.78", "energy_from_the_grain_eV": -0.211, "k_mesh": [4, 4, 2], "energy_eV": -638427.4017609577, "stress_GPa": [[0.6696, 0.0, -0.0], [0.0, 0.6696, -0.0], [-0.0, -0.0, -0.1057]], "total_site_moment_bohr_magnetons": 0.0, "start_made_by": "relaxation in the learned potential PET-OMat", "start_angstrom": {"symbols": ["Rh", "Rh", "Rh", "Rh", "Rh", "Rh", "Rh", "Rh", "Rh", "Rh", "Rh", "Rh", "Rh", "Rh", "Rh", "Rh", "Rh", "Rh", "Rh", "Rh", "Rh", "Rh", "Rh", "Rh", "Rh", "Rh", "Rh", "Rh", "Rh", "Rh", "Rh", "Rh", "Rh", "Rh", "Rh", "Rh", "Rh", "Rh", "Rh", "Rh", "Rh", "Rh", "Rh", "Rh", "Rh", "Rh", "Rh", "Rh", "Rh", "Rh", "Rh", "Rh", "Rh", "Rh", "Rh", "Rh", "Rh", "Rh", "Rh", "Rh", "Rh", "Rh", "Rh", "Rh", "Rh", "Rh", "Rh", "Rh", "Rh", "Rh", "Rh", "Rh", "Rh", "Rh", "Rh", "Rh", "Rh", "Rh", "Rh", "Rh", "Rh", "Rh", "Rh", "Rh", "Rh", "Rh", "Rh", "Rh", "Rh", "Rh", "Rh", "Rh", "Rh", "Rh", "Rh", "Rh", "Rh", "Zn", "Rh", "Rh"], "cell": [[8.060381, -2.686794, 0.0], [2.686794, 8.060381, 0.0], [0.0, 0.0, 19.503282]], "positions": [[8.092885, 2.697652, 15.787368], [2.660019, 2.70694, 15.787368], [2.685015, 5.35945, 15.787368], [8.063246, -2.671292, 15.533393], [8.067889, 0.045141, 15.787368], [9.416859, 4.048826, 17.607598], [4.03619, 4.035477, 17.607598], [6.716715, 1.369115, 17.607598], [1.336046, 1.355765, 17.607598], [1.346262, 4.045693, 17.643927], [0.002865, 0.015502, 0.012237], [8.055177, -0.001448, 0.018692], [8.046296, 2.710364, 0.018692], [2.706608, 2.694227, 0.018692], [2.697726, 5.40604, 0.018692], [1.335179, 1.358504, 1.923863], [1.346262, 4.045693, 1.890938], [9.417726, 4.046088, 1.923863], [4.033452, 4.03461, 1.923863], [6.719453, 1.369982, 1.923863], [2.663453, 2.710198, 3.74868], [2.681757, 5.362885, 3.74868], [5.376452, 2.702296, 3.995728], [8.071147, 0.041707, 3.74868], [8.089451, 2.694394, 3.74868], [2.974891, 6.219761, 13.498489], [7.778012, -0.81517, 13.498489], [7.232574, 2.98753, 13.498489], [9.406643, 1.358899, 13.754444], [3.520329, 2.417062, 13.498489], [7.534554, 1.102639, 11.67868], [1.602521, 2.173604, 11.67868], [9.150383, 3.230988, 11.67868], [3.218351, 4.301952, 11.67868], [5.376452, 2.702296, 11.643164], [9.406643, 1.358899, 9.773042], [3.478896, 2.433932, 9.7709], [2.958021, 6.178327, 9.7709], [7.794882, -0.773735, 9.7709], [7.274007, 2.970659, 9.7709], [3.218611, 4.304658, 7.861008], [8.063246, -2.671292, 7.895097], [7.534294, 1.099934, 7.861008], [1.605227, 2.173344, 7.861008], [9.147677, 3.231247, 7.861008], [7.77629, -0.816641, 6.040488], [7.231102, 2.989252, 6.040488], [9.406643, 1.358899, 5.784216], [3.521801, 2.41534, 6.040488], [2.976613, 6.221233, 6.040488], [2.720028, 0.012236, 15.786681], [8.032875, 5.392355, 15.786681], [5.373186, -0.014868, 15.786681], [5.376452, 2.702296, 15.533393], [5.379719, 5.419459, 15.786681], [4.045385, 1.363221, 17.60652], [6.724169, -1.340224, 17.60652], [4.028734, 6.744817, 17.60652], [6.707518, 4.041371, 17.60652], [4.033055, -1.327895, 17.643649], [5.376452, 2.702296, 0.012237], [5.362242, 5.378189, 0.015476], [2.678758, 0.029712, 0.015476], [8.074147, 5.374879, 0.015476], [5.390662, 0.026402, 0.015476], [6.706972, 4.041479, 1.931638], [4.033055, -1.327895, 1.890953], [4.045931, 1.363112, 1.931638], [6.724061, -1.34077, 1.931638], [4.028842, 6.745363, 1.931638], [8.035603, 5.399204, 3.743782], [5.366338, -0.012139, 3.743782], [8.063246, -2.671292, 3.995728], [5.386568, 5.416731, 3.743782], [2.7173, 0.005388, 3.743782], [5.659603, 0.849152, 13.498696], [5.093302, 4.555439, 13.498696], [1.856009, 0.298653, 13.498696], [4.033055, -1.327895, 13.752015], [8.896896, 5.105939, 13.498696], [4.849501, 6.470543, 11.678447], [6.981792, 4.862137, 11.678447], [3.771112, 0.542455, 11.678447], [5.903403, -1.065951, 11.678447], [8.063246, -2.671292, 11.643164], [4.033055, -1.327895, 9.760155], [8.849637, 5.118059, 9.767216], [5.647483, 0.801895, 9.767216], [5.105422, 4.602697, 9.767216], [1.903267, 0.286533, 9.767216], [5.90166, -1.068423, 7.848795], [5.376452, 2.702296, 7.895097], [4.851244, 6.473014, 7.848795], [6.979321, 4.863881, 7.848795], [3.773583, 0.540711, 7.848795], [5.075392, 4.55059, 6.025661], [1.85116, 0.316564, 6.025661], [4.033055, -1.327895, 5.771568], [8.901745, 5.088028, 6.025661], [5.677513, 0.854001, 6.025661]]}, "relaxed_by_dft_angstrom": {"symbols": ["Rh", "Rh", "Rh", "Rh", "Rh", "Rh", "Rh", "Rh", "Rh", "Rh", "Rh", "Rh", "Rh", "Rh", "Rh", "Rh", "Rh", "Rh", "Rh", "Rh", "Rh", "Rh", "Rh", "Rh", "Rh", "Rh", "Rh", "Rh", "Rh", "Rh", "Rh", "Rh", "Rh", "Rh", "Rh", "Rh", "Rh", "Rh", "Rh", "Rh", "Rh", "Rh", "Rh", "Rh", "Rh", "Rh", "Rh", "Rh", "Rh", "Rh", "Rh", "Rh", "Rh", "Rh", "Rh", "Rh", "Rh", "Rh", "Rh", "Rh", "Rh", "Rh", "Rh", "Rh", "Rh", "Rh", "Rh", "Rh", "Rh", "Rh", "Rh", "Rh", "Rh", "Rh", "Rh", "Rh", "Rh", "Rh", "Rh", "Rh", "Rh", "Rh", "Rh", "Rh", "Rh", "Rh", "Rh", "Rh", "Rh", "Rh", "Rh", "Rh", "Rh", "Rh", "Rh", "Rh", "Rh", "Zn", "Rh", "Rh"], "cell": [[8.060381, -2.686794, 0.0], [2.686794, 8.060381, 0.0], [0.0, 0.0, 19.503282]], "positions": [[8.091244, 2.698123, 15.788257], [2.661661, 2.706469, 15.788257], [2.685485, 5.361092, 15.788257], [8.063246, -2.671292, 15.53752], [8.067419, 0.0435, 15.788257], [9.415997, 4.049369, 17.606855], [4.036732, 4.036338, 17.606855], [6.716172, 1.368254, 17.606855], [1.336907, 1.355223, 17.606855], [1.346262, 4.045693, 17.642483], [0.002865, 0.015502, 0.015318], [8.054693, 0.001492, 0.01969], [8.049236, 2.710848, 0.01969], [2.703668, 2.693743, 0.01969], [2.698211, 5.403099, 0.01969], [1.336055, 1.357344, 1.925905], [1.346262, 4.045693, 1.896078], [9.416849, 4.047248, 1.925905], [4.034611, 4.035486, 1.925905], [6.718293, 1.369105, 1.925905], [2.667963, 2.710464, 3.748665], [2.68149, 5.367394, 3.748665], [5.376452, 2.702296, 3.990577], [8.071414, 0.037197, 3.748665], [8.084941, 2.694127, 3.748665], [2.973392, 6.21808, 13.498195], [7.779512, -0.813488, 13.498195], [7.234256, 2.986029, 13.498195], [9.406643, 1.358899, 13.752012], [3.518649, 2.418562, 13.498195], [7.535757, 1.101406, 11.67741], [1.603754, 2.174807, 11.67741], [9.14915, 3.229784, 11.67741], [3.217147, 4.303186, 11.67741], [5.376452, 2.702296, 11.642486], [9.406643, 1.358899, 9.773758], [3.481253, 2.435654, 9.768011], [2.956301, 6.180685, 9.768011], [7.796603, -0.776093, 9.768011], [7.271651, 2.968938, 9.768011], [3.22226, 4.302701, 7.860347], [8.063246, -2.671292, 7.889093], [7.530644, 1.101891, 7.860347], [1.60327, 2.169694, 7.860347], [9.149635, 3.234897, 7.860347], [7.768594, -0.809119, 6.040779], [7.238624, 2.996947, 6.040779], [9.406643, 1.358899, 5.795065], [3.51428, 2.407645, 6.040779], [2.98431, 6.213711, 6.040779], [2.719424, 0.012949, 15.786433], [8.03348, 5.391643, 15.786433], [5.373898, -0.014264, 15.786433], [5.376452, 2.702296, 15.53752], [5.379006, 5.418855, 15.786433], [4.04589, 1.36339, 17.607417], [6.724339, -1.34073, 17.607417], [4.028565, 6.745322, 17.607417], [6.707014, 4.041202, 17.607417], [4.033055, -1.327895, 17.643103], [5.376452, 2.702296, 0.015318], [5.361279, 5.378104, 0.014796], [2.678673, 0.030676, 0.014796], [8.074231, 5.373916, 0.014796], [5.391625, 0.026487, 0.014796], [6.705356, 4.043715, 1.93046], [4.033055, -1.327895, 1.888792], [4.047548, 1.360876, 1.93046], [6.721826, -1.342387, 1.93046], [4.031078, 6.746979, 1.93046], [8.034183, 5.396594, 3.749753], [5.368947, -0.013561, 3.749753], [8.063246, -2.671292, 3.990577], [5.383957, 5.418152, 3.749753], [2.718721, 0.007997, 3.749753], [5.658783, 0.84932, 13.497662], [5.094121, 4.555271, 13.497662], [1.85584, 0.297834, 13.497662], [4.033055, -1.327895, 13.746621], [8.897064, 5.106758, 13.497662], [4.848015, 6.469868, 11.676835], [6.982468, 4.860652, 11.676835], [3.770436, 0.543939, 11.676835], [5.904889, -1.065276, 11.676835], [8.063246, -2.671292, 11.642486], [4.033055, -1.327895, 9.763816], [8.848924, 5.117967, 9.765914], [5.647575, 0.80118, 9.765914], [5.105329, 4.603412, 9.765914], [1.90398, 0.286625, 9.765914], [5.898663, -1.075088, 7.847082], [5.376452, 2.702296, 7.889093], [4.854241, 6.47968, 7.847082], [6.972656, 4.866878, 7.847082], [3.780249, 0.537714, 7.847082], [5.074436, 4.549855, 6.024884], [1.850424, 0.317519, 6.024884], [4.033055, -1.327895, 5.785735], [8.90248, 5.087073, 6.024884], [5.678468, 0.854736, 6.024884]]}}, {"cell": "Σ5(100) twist boundary with one Zn", "site": "in place of one Rh, 0.0 Å from site 3, with like sites only 2.67 Å apart, 12 neighbours at 2.64–2.80 Å and the next at 3.73", "energy_from_the_grain_eV": -0.066, "k_mesh": [4, 4, 2], "energy_eV": -638427.2561092357, "stress_GPa": [[0.8601, 0.0179, -0.0804], [0.0179, 0.8626, -0.0255], [-0.0804, -0.0255, -0.0987]], "total_site_moment_bohr_magnetons": 0.0, "start_made_by": "relaxation in the learned potential PET-OMat", "start_angstrom": {"symbols": ["Rh", "Rh", "Rh", "Rh", "Rh", "Rh", "Rh", "Rh", "Rh", "Rh", "Rh", "Rh", "Rh", "Rh", "Rh", "Rh", "Rh", "Zn", "Rh", "Rh", "Rh", "Rh", "Rh", "Rh", "Rh", "Rh", "Rh", "Rh", "Rh", "Rh", "Rh", "Rh", "Rh", "Rh", "Rh", "Rh", "Rh", "Rh", "Rh", "Rh", "Rh", "Rh", "Rh", "Rh", "Rh", "Rh", "Rh", "Rh", "Rh", "Rh", "Rh", "Rh", "Rh", "Rh", "Rh", "Rh", "Rh", "Rh", "Rh", "Rh", "Rh", "Rh", "Rh", "Rh", "Rh", "Rh", "Rh", "Rh", "Rh", "Rh", "Rh", "Rh", "Rh", "Rh", "Rh", "Rh", "Rh", "Rh", "Rh", "Rh", "Rh", "Rh", "Rh", "Rh", "Rh", "Rh", "Rh", "Rh", "Rh", "Rh", "Rh", "Rh", "Rh", "Rh", "Rh", "Rh", "Rh", "Rh", "Rh", "Rh"], "cell": [[8.060381, -2.686794, 0.0], [2.686794, 8.060381, 0.0], [0.0, 0.0, 19.503282]], "positions": [[8.090975, 2.698087, 15.787014], [2.653206, 2.701208, 15.788248], [2.682937, 5.356975, 15.787382], [8.064469, -2.674298, 15.534525], [8.06599, 0.045701, 15.782828], [9.41686, 4.04961, 17.613399], [4.038569, 4.032955, 17.605207], [6.712947, 1.367634, 17.604879], [1.334894, 1.357286, 17.606454], [1.344451, 4.04558, 17.643334], [0.009747, 0.02004, 0.004421], [8.048641, 0.003067, 0.016477], [8.046465, 2.714334, 0.008642], [2.696646, 2.685652, 0.013786], [2.701759, 5.393317, 0.005508], [1.323469, 1.3431, 1.929898], [1.349303, 4.04391, 1.887527], [9.436693, 4.068764, 1.90947], [4.023326, 4.044692, 1.929918], [6.726327, 1.38705, 1.933541], [2.655547, 2.704104, 3.746928], [2.682769, 5.357821, 3.744579], [5.372417, 2.711601, 4.004646], [8.068009, 0.045399, 3.747262], [8.100779, 2.709103, 3.743568], [2.973113, 6.220337, 13.498784], [7.779205, -0.819201, 13.497328], [7.228476, 2.98618, 13.499524], [9.405074, 1.358202, 13.752469], [3.520681, 2.417623, 13.498586], [7.53537, 1.096636, 11.680449], [1.607572, 2.173214, 11.679555], [9.145198, 3.228389, 11.6802], [3.215999, 4.305358, 11.680036], [5.375788, 2.700342, 11.641917], [9.406918, 1.358173, 9.76861], [3.479122, 2.42785, 9.767809], [2.961987, 6.177146, 9.767551], [7.7911, -0.774067, 9.767693], [7.274585, 2.972796, 9.768438], [3.21747, 4.30572, 7.856557], [8.066193, -2.671761, 7.893095], [7.535747, 1.098162, 7.85787], [1.609219, 2.174521, 7.858529], [9.147281, 3.227461, 7.856373], [7.782068, -0.813269, 6.039468], [7.233611, 2.988017, 6.0362], [9.404274, 1.359461, 5.783294], [3.520134, 2.418997, 6.035697], [2.97025, 6.218826, 6.033767], [2.724799, 0.010147, 15.787924], [8.034228, 5.394651, 15.787346], [5.376207, -0.007224, 15.789771], [5.366331, 2.707774, 15.537596], [5.378515, 5.420549, 15.781793], [4.043844, 1.364089, 17.606454], [6.723874, -1.340006, 17.605289], [4.028074, 6.74436, 17.603594], [6.70509, 4.040733, 17.603423], [4.029299, -1.326, 17.641598], [5.374492, 2.708122, 0.01491], [5.360379, 5.380081, 0.015879], [2.678703, 0.024056, 0.016237], [8.0659, 5.381161, -0.001735], [5.393645, 0.030413, 0.014971], [6.711847, 4.037075, 1.932615], [4.049217, -1.336571, 1.892607], [4.046372, 1.365214, 1.926514], [6.713804, -1.340857, 1.930617], [4.029851, 6.746761, 1.933662], [8.035282, 5.393266, 3.752786], [5.376001, -0.005658, 3.744521], [8.072945, -2.669401, 4.015246], [5.37992, 5.421128, 3.748603], [2.726074, 0.008009, 3.747713], [5.658823, 0.846384, 13.498635], [5.092611, 4.555513, 13.49626], [1.857011, 0.297223, 13.498643], [4.032876, -1.328689, 13.751515], [8.895008, 5.105075, 13.498782], [4.848319, 6.470103, 11.678393], [6.980979, 4.860586, 11.679166], [3.771745, 0.540912, 11.679585], [5.90245, -1.068533, 11.67917], [8.062374, -2.672564, 11.641031], [4.032914, -1.329394, 9.765739], [8.852085, 5.116136, 9.767402], [5.647787, 0.802786, 9.767413], [5.104316, 4.599138, 9.767612], [1.901756, 0.286174, 9.767809], [5.90446, -1.067945, 7.854569], [5.375584, 2.70055, 7.893205], [4.84945, 6.468695, 7.854602], [6.981896, 4.858512, 7.854418], [3.772296, 0.538963, 7.85157], [5.09202, 4.554535, 6.035944], [1.858166, 0.299807, 6.036551], [4.035814, -1.329566, 5.781237], [8.900423, 5.101318, 6.035867], [5.662512, 0.848687, 6.034548]]}, "relaxed_by_dft_angstrom": {"symbols": ["Rh", "Rh", "Rh", "Rh", "Rh", "Rh", "Rh", "Rh", "Rh", "Rh", "Rh", "Rh", "Rh", "Rh", "Rh", "Rh", "Rh", "Zn", "Rh", "Rh", "Rh", "Rh", "Rh", "Rh", "Rh", "Rh", "Rh", "Rh", "Rh", "Rh", "Rh", "Rh", "Rh", "Rh", "Rh", "Rh", "Rh", "Rh", "Rh", "Rh", "Rh", "Rh", "Rh", "Rh", "Rh", "Rh", "Rh", "Rh", "Rh", "Rh", "Rh", "Rh", "Rh", "Rh", "Rh", "Rh", "Rh", "Rh", "Rh", "Rh", "Rh", "Rh", "Rh", "Rh", "Rh", "Rh", "Rh", "Rh", "Rh", "Rh", "Rh", "Rh", "Rh", "Rh", "Rh", "Rh", "Rh", "Rh", "Rh", "Rh", "Rh", "Rh", "Rh", "Rh", "Rh", "Rh", "Rh", "Rh", "Rh", "Rh", "Rh", "Rh", "Rh", "Rh", "Rh", "Rh", "Rh", "Rh", "Rh", "Rh"], "cell": [[8.060381, -2.686794, 0.0], [2.686794, 8.060381, 0.0], [0.0, 0.0, 19.503282]], "positions": [[8.087198, 2.701431, 15.787632], [2.654572, 2.704271, 15.790045], [2.68467, 5.358872, 15.789214], [8.066447, -2.670789, 15.542922], [8.065103, 0.048532, 15.781971], [9.414363, 4.051125, 17.613797], [4.041826, 4.034653, 17.604992], [6.712193, 1.365496, 17.606468], [1.335214, 1.364099, 17.607446], [1.345407, 4.050478, 17.642918], [0.001779, 0.017545, 0.010184], [8.04696, 0.003582, 0.01544], [8.051176, 2.718385, 0.014058], [2.692868, 2.687823, 0.014817], [2.695214, 5.397465, 0.011632], [1.31937, 1.340503, 1.929794], [1.3455, 4.048357, 1.893089], [9.436734, 4.070589, 1.924646], [4.019368, 4.043575, 1.926587], [6.723939, 1.389229, 1.927884], [2.653963, 2.702548, 3.745019], [2.678761, 5.355181, 3.743917], [5.373514, 2.707391, 3.998062], [8.063158, 0.045473, 3.749941], [8.089191, 2.709468, 3.741278], [2.973666, 6.216678, 13.499153], [7.780894, -0.820231, 13.496967], [7.231499, 2.982485, 13.497759], [9.40609, 1.356351, 13.748626], [3.520466, 2.414603, 13.500102], [7.536023, 1.095086, 11.679539], [1.608947, 2.171298, 11.67832], [9.146253, 3.22695, 11.679396], [3.218284, 4.303961, 11.679906], [5.376726, 2.697879, 11.641869], [9.40863, 1.355992, 9.769009], [3.480187, 2.42691, 9.766054], [2.96388, 6.17521, 9.766638], [7.792561, -0.776763, 9.76736], [7.274964, 2.971839, 9.766561], [3.218598, 4.305007, 7.854232], [8.066417, -2.673745, 7.889377], [7.536512, 1.096993, 7.857927], [1.609277, 2.17403, 7.857417], [9.150507, 3.224657, 7.855353], [7.784622, -0.812301, 6.039738], [7.239704, 2.988233, 6.03853], [9.406385, 1.361283, 5.787533], [3.520379, 2.417915, 6.031776], [2.980202, 6.219488, 6.031049], [2.723315, 0.015353, 15.789915], [8.033412, 5.399948, 15.789239], [5.376176, -0.003758, 15.793111], [5.365671, 2.708273, 15.541847], [5.376904, 5.42143, 15.782751], [4.042878, 1.366262, 17.609144], [6.723776, -1.340148, 17.603877], [4.025237, 6.747188, 17.604987], [6.705602, 4.042186, 17.60533], [4.022207, -1.323018, 17.641858], [5.374121, 2.710653, 0.013864], [5.3565, 5.383288, 0.016688], [2.676682, 0.026082, 0.018804], [8.067758, 5.377067, 0.002908], [5.395108, 0.0296, 0.014406], [6.711848, 4.041344, 1.933247], [4.048999, -1.333919, 1.891135], [4.043717, 1.365157, 1.925971], [6.713765, -1.342731, 1.928695], [4.023663, 6.748479, 1.937068], [8.033715, 5.398785, 3.750454], [5.375249, -0.005899, 3.742265], [8.070455, -2.6686, 4.004234], [5.377297, 5.419689, 3.749679], [2.72267, 0.005244, 3.748653], [5.658651, 0.843788, 13.498827], [5.09484, 4.555602, 13.496627], [1.859642, 0.293445, 13.496923], [4.03446, -1.326647, 13.744887], [8.895566, 5.103834, 13.500339], [4.849577, 6.468171, 11.678222], [6.981279, 4.858071, 11.679199], [3.773734, 0.539232, 11.678086], [5.90422, -1.070833, 11.678028], [8.063625, -2.673919, 11.641575], [4.034938, -1.333556, 9.764212], [8.854334, 5.114519, 9.765138], [5.647981, 0.800085, 9.765766], [5.105761, 4.596533, 9.766153], [1.903837, 0.284766, 9.765801], [5.906577, -1.069167, 7.85238], [5.376026, 2.698634, 7.889855], [4.852993, 6.467412, 7.85401], [6.98416, 4.855309, 7.851361], [3.773941, 0.538108, 7.850036], [5.09312, 4.554426, 6.035371], [1.860979, 0.301873, 6.037496], [4.038607, -1.327173, 5.787557], [8.900549, 5.101954, 6.03329], [5.665718, 0.846568, 6.033633]]}}], "run_times": ["r²SCAN equation of state in the DFT code (1 atoms): 7 s on 16 vCPUs (AMD EPYC).", "vibrations with the learned potential PET-OMat (108 atoms): 112 s on 16 vCPUs (AMD EPYC).", "search for sites, and vibrations, with the learned potential PET-OMat, 4 runs (88 to 108 atoms): 95 to 250 s each on 16 vCPUs (AMD EPYC, Intel Xeon).", "r²SCAN relaxation, 15 runs (88 to 108 atoms): 40 to 525 s each on 16 vCPUs (AMD EPYC, Intel Xeon).", "search for the boundary's structure with the learned potential PET-OMat, 3 runs (88 to 100 atoms): 59 to 96 s each on 16 vCPUs (AMD EPYC)."]}